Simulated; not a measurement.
{"material": "Mg in W at 900 K", "family": "solutes at the grain boundaries of liners, plugs and other chip metals", "design": {"metal": "W", "solute": "Mg", "kelvin": 900}, "subject": "A solute's segregation to high-angle grain boundaries of a metal", "method": "The DFT code: r²SCAN with PAW at 420 eV and Gaussian smearing of 0.2 eV, extrapolated to none, with spin where the host is Co, and a starting spin on solutes that may keep one. One solute lies in a crystal of 96 to 128 atoms, or at one of three high-angle boundaries in a periodic bicrystal of 80 to 112. The learned potential PET-OMat (or PET-MAD, for Ti, and for O and F in Co, Mo and W) picks up to four sites at each, and DFT relaxes them. The boundaries' widths, the harmonic vibrations and the thermal expansion come from such a potential. White and Coghlan's isotherm combines the sites. Each energy is corrected, from DFT's stress, for the strain that the cell would release if the grain could swell or the boundary widen. The boundary's stiffness is the potential's.", "check_against_measurements": {"summary": "No usable free energy of one solute was found measured in any of these metals, so the checks are on others. On fourteen pairs in Cu, Ni, Al, Pt and Nb, the change between two solutes was 0.28 eV off, against 0.46 for predicting no change, and on ten in Fe it was 0.55 against 0.35, mostly since P and S were 1.1 and 0.7 eV too strong, with nearly every large change in the right direction. The measured values were about 0.6 of ours, so the error grows with the strength. Four pairs in hcp metals were checked, which is too few for a verdict. Ca and Y in Mg (−0.37 and −0.25 eV) were near the −0.32 and −0.27 that we derived from single boundaries' profiles (Mouhib 2024, whose own value from the peak is about −0.16, and Robson 2016). Co and Cr in Zr were too strong by 1.2 and 0.5 eV, against tracer diffusion's −0.07 and 0 (Corvalán Moya 2007), and the cause is unchecked. In an as-grown Ru film, which needn't be at equilibrium, one impurity that segregates in our calculation wasn't enriched at the boundaries (Wang and co-workers). Nothing checks the deepest site or the added volume, and the clean boundaries' energies, which the reports print, failed a check against hot metals, by threefold in W and Mo.", "properties": {"free energy of segregation to the boundaries": {"bar": "unchecked", "least_change_taken_as_resolved": "0.7 eV"}}, "failed": {"a clean boundary's energy": "an error in a change of 0.60 in the logarithm, against a bar of 0.30 and 0.50 for predicting no change"}}, "limits": "Three ordered boundaries stand for a polycrystal's. The sites fill independently, so solutes neither attract nor repel one another, beyond their own images 5 to 10 Å away. Whether the solute would dissolve or precipitate isn't tested. A site is set aside if the boundary rebuilds around it and stays so without the solute. In the small cell one grain can slide about 1 Å towards a solute. Such sites are kept, and their number is rough. A solute with no preference comes out near −0.05 eV, since the sites that are counted can make several monolayers. The boundaries in Ti, hcp Co and Au include twins or other boundaries of low energy, since some that are more general rebuild in the potential. r²SCAN in the DFT code gives hcp Co a fault of −75 mJ/m², against a measured 27 (Korner 1983), and magnetises Pd, which is held nonmagnetic here. The causes are unchecked. A solute with spin starts from one state in each cell, and no lower one is sought. In test cells of non-magnetic metals, of which only Cu's had a grain boundary, other starts lowered none by more than 0.13 eV, except Co in Au (0.7 eV). At the twist boundaries of Ti and hcp Co, the k-mesh lacks some of the cell's symmetry along its long axis, which the DFT code may warn of. The effect wasn't measured.", "values": [{"property": "volume that one dissolved atom adds", "value": 0.286, "unit": "Å³"}, {"property": "free energy of segregation to the boundaries", "value": -0.726, "unit": "eV"}, {"property": "segregation energy at the deepest site that was calculated", "value": -0.927, "unit": "eV"}], "free_energy_of_segregation_eV_by_kelvin": {"400": -0.764, "500": -0.758, "600": -0.749, "700": -0.74, "800": -0.732, "900": -0.726}, "report": "W is bcc here, with a = 3.169 Å and a bulk modulus of 320 GPa.\nIn the grain, Mg (in place of one W, 14 neighbours at 2.78–3.14 Å and the next at 4.48) changes the volume by +0.29 Å³, or +2% of one W atom's. The learned potential PET-OMat relaxed that cell, and r²SCAN's forces on it were too small to ask for a further step.\nThe energy to move one Mg from the grain to each site, without vibrations, so that a negative one attracts it. The learned potential PET-OMat picked and first relaxed these sites, and r²SCAN in the DFT code relaxed them further wherever its forces asked for that. A site's number names a place in that clean boundary, and is the same for every solute in this metal. Its count can take in other sites that are nearly alike.\n  Σ3(111) tilt, clean 2.58 J/m² at 0 K:\n    -0.71 eV, counted as 5.7 sites/nm² (in place of one W, 0.0 Å from site 3, 14 neighbours at 2.91–3.26 Å and the next at 4.48)\n    -0.36 eV, counted as 11.5 sites/nm² (in place of one W, 0.3 Å from site 2, 13 neighbours at 2.73–3.32 Å and the next at 3.73)\n    +0.20 eV, counted as 11.5 sites/nm² (in place of one W, 0.1 Å from site 1, with like sites only 2.49 Å apart, 11 neighbours at 2.49–2.99 Å and the next at 4.20)\n  Σ5(310) tilt, clean 2.38 J/m² at 0 K:\n    -0.23 eV, counted as 12.6 sites/nm² (in place of one W, 0.0 Å from site 1, with like sites only 2.57 Å apart, 13 neighbours at 2.61–3.46 Å and the next at 4.01)\n    -0.21 eV, counted as 6.3 sites/nm² (in place of one W, 0.1 Å from site 2, 14 neighbours at 2.71–3.37 Å and the next at 4.19)\n    +0.06 eV, counted as 12.6 sites/nm² (in place of one W, 0.0 Å from site 3, 13 neighbours at 2.74–3.19 Å and the next at 4.05)\n  Σ5(210) tilt, clean 2.93 J/m² at 0 K:\n    -0.93 eV, counted as 4.5 sites/nm² (in place of one W, 0.2 Å from site 10, with like sites only 2.83 Å apart, 14 neighbours at 2.75–3.37 Å and the next at 4.29)\n    -0.85 eV, counted as 4.5 sites/nm² (in place of one W, 0.2 Å from site 7, 14 neighbours at 2.78–3.39 Å and the next at 4.11)\n    -0.78 eV, counted as 4.5 sites/nm² (in place of one W, 0.0 Å from site 4, 12 neighbours at 2.63–3.26 Å and the next at 4.00)\n    Sites set aside, since the metal stayed rebuilt in the potential once the solute was gone: 1.\nTo the three boundaries together, at 900 K and a quarter of a monolayer, the free energy of segregation is -0.73 eV. It would be -0.70 without the vibrations and thermal expansion, which are the learned potential's, on the structures that it relaxed.", "cells": [{"cell": "clean grain", "k_mesh": [6, 6, 6], "energy_eV": -1330853.9643856292, "stress_GPa": [[0.0317, 0.0, -0.0], [0.0, 0.0317, 0.0], [-0.0, 0.0, 0.0317]], "total_site_moment_bohr_magnetons": 0.0, "start_made_by": "the ideal lattice", "start_angstrom": {"symbols": ["W", "W", "W", "W", "W", "W", "W", "W", "W", "W", "W", "W", "W", "W", "W", "W", "W", "W", "W", "W", "W", "W", "W", "W", "W", "W", "W", "W", "W", "W", "W", "W", "W", "W", "W", "W", "W", "W", "W", "W", "W", "W", "W", "W", "W", "W", "W", "W", "W", "W", "W", "W", "W", "W", "W", "W", "W", "W", "W", "W", "W", "W", "W", "W", "W", "W", "W", "W", "W", "W", "W", "W", "W", "W", "W", "W", "W", "W", "W", "W", "W", "W", "W", "W", "W", "W", "W", "W", "W", "W", "W", "W", "W", "W", "W", "W", "W", "W", "W", "W", "W", "W", "W", "W", "W", "W", "W", "W", "W", "W", "W", "W", "W", "W", "W", "W", "W", "W", "W", "W", "W", "W", "W", "W", "W", "W", "W", "W"], "cell": [[12.6752, 0.0, 0.0], [0.0, 12.6752, 0.0], [0.0, 0.0, 12.6752]], "positions": [[0.0, 0.0, 0.0], [1.5844, 1.5844, 1.5844], [0.0, 0.0, 3.1688], [1.5844, 1.5844, 4.7532], [0.0, 0.0, 6.3376], [1.5844, 1.5844, 7.922], [0.0, 0.0, 9.5064], [1.5844, 1.5844, 11.0908], [0.0, 3.1688, 0.0], [1.5844, 4.7532, 1.5844], [0.0, 3.1688, 3.1688], [1.5844, 4.7532, 4.7532], [0.0, 3.1688, 6.3376], [1.5844, 4.7532, 7.922], [0.0, 3.1688, 9.5064], [1.5844, 4.7532, 11.0908], [0.0, 6.3376, 0.0], [1.5844, 7.922, 1.5844], [0.0, 6.3376, 3.1688], [1.5844, 7.922, 4.7532], [0.0, 6.3376, 6.3376], [1.5844, 7.922, 7.922], [0.0, 6.3376, 9.5064], [1.5844, 7.922, 11.0908], [0.0, 9.5064, 0.0], [1.5844, 11.0908, 1.5844], [0.0, 9.5064, 3.1688], [1.5844, 11.0908, 4.7532], [0.0, 9.5064, 6.3376], [1.5844, 11.0908, 7.922], [0.0, 9.5064, 9.5064], [1.5844, 11.0908, 11.0908], [3.1688, 0.0, 0.0], [4.7532, 1.5844, 1.5844], [3.1688, 0.0, 3.1688], [4.7532, 1.5844, 4.7532], [3.1688, 0.0, 6.3376], [4.7532, 1.5844, 7.922], [3.1688, 0.0, 9.5064], [4.7532, 1.5844, 11.0908], [3.1688, 3.1688, 0.0], [4.7532, 4.7532, 1.5844], [3.1688, 3.1688, 3.1688], [4.7532, 4.7532, 4.7532], [3.1688, 3.1688, 6.3376], [4.7532, 4.7532, 7.922], [3.1688, 3.1688, 9.5064], [4.7532, 4.7532, 11.0908], [3.1688, 6.3376, 0.0], [4.7532, 7.922, 1.5844], [3.1688, 6.3376, 3.1688], [4.7532, 7.922, 4.7532], [3.1688, 6.3376, 6.3376], [4.7532, 7.922, 7.922], [3.1688, 6.3376, 9.5064], [4.7532, 7.922, 11.0908], [3.1688, 9.5064, 0.0], [4.7532, 11.0908, 1.5844], [3.1688, 9.5064, 3.1688], [4.7532, 11.0908, 4.7532], [3.1688, 9.5064, 6.3376], [4.7532, 11.0908, 7.922], [3.1688, 9.5064, 9.5064], [4.7532, 11.0908, 11.0908], [6.3376, 0.0, 0.0], [7.922, 1.5844, 1.5844], [6.3376, 0.0, 3.1688], [7.922, 1.5844, 4.7532], [6.3376, 0.0, 6.3376], [7.922, 1.5844, 7.922], [6.3376, 0.0, 9.5064], [7.922, 1.5844, 11.0908], [6.3376, 3.1688, 0.0], [7.922, 4.7532, 1.5844], [6.3376, 3.1688, 3.1688], [7.922, 4.7532, 4.7532], [6.3376, 3.1688, 6.3376], [7.922, 4.7532, 7.922], [6.3376, 3.1688, 9.5064], [7.922, 4.7532, 11.0908], [6.3376, 6.3376, 0.0], [7.922, 7.922, 1.5844], [6.3376, 6.3376, 3.1688], [7.922, 7.922, 4.7532], [6.3376, 6.3376, 6.3376], [7.922, 7.922, 7.922], [6.3376, 6.3376, 9.5064], [7.922, 7.922, 11.0908], [6.3376, 9.5064, 0.0], [7.922, 11.0908, 1.5844], [6.3376, 9.5064, 3.1688], [7.922, 11.0908, 4.7532], [6.3376, 9.5064, 6.3376], [7.922, 11.0908, 7.922], [6.3376, 9.5064, 9.5064], [7.922, 11.0908, 11.0908], [9.5064, 0.0, 0.0], [11.0908, 1.5844, 1.5844], [9.5064, 0.0, 3.1688], [11.0908, 1.5844, 4.7532], [9.5064, 0.0, 6.3376], [11.0908, 1.5844, 7.922], [9.5064, 0.0, 9.5064], [11.0908, 1.5844, 11.0908], [9.5064, 3.1688, 0.0], [11.0908, 4.7532, 1.5844], [9.5064, 3.1688, 3.1688], [11.0908, 4.7532, 4.7532], [9.5064, 3.1688, 6.3376], [11.0908, 4.7532, 7.922], [9.5064, 3.1688, 9.5064], [11.0908, 4.7532, 11.0908], [9.5064, 6.3376, 0.0], [11.0908, 7.922, 1.5844], [9.5064, 6.3376, 3.1688], [11.0908, 7.922, 4.7532], [9.5064, 6.3376, 6.3376], [11.0908, 7.922, 7.922], [9.5064, 6.3376, 9.5064], [11.0908, 7.922, 11.0908], [9.5064, 9.5064, 0.0], [11.0908, 11.0908, 1.5844], [9.5064, 9.5064, 3.1688], [11.0908, 11.0908, 4.7532], [9.5064, 9.5064, 6.3376], [11.0908, 11.0908, 7.922], [9.5064, 9.5064, 9.5064], [11.0908, 11.0908, 11.0908]]}, "relaxed_by_dft_angstrom": {"symbols": ["W", "W", "W", "W", "W", "W", "W", "W", "W", "W", "W", "W", "W", "W", "W", "W", "W", "W", "W", "W", "W", "W", "W", "W", "W", "W", "W", "W", "W", "W", "W", "W", "W", "W", "W", "W", "W", "W", "W", "W", "W", "W", "W", "W", "W", "W", "W", "W", "W", "W", "W", "W", "W", "W", "W", "W", "W", "W", "W", "W", "W", "W", "W", "W", "W", "W", "W", "W", "W", "W", "W", "W", "W", "W", "W", "W", "W", "W", "W", "W", "W", "W", "W", "W", "W", "W", "W", "W", "W", "W", "W", "W", "W", "W", "W", "W", "W", "W", "W", "W", "W", "W", "W", "W", "W", "W", "W", "W", "W", "W", "W", "W", "W", "W", "W", "W", "W", "W", "W", "W", "W", "W", "W", "W", "W", "W", "W", "W"], "cell": [[12.6752, 0.0, 0.0], [0.0, 12.6752, 0.0], [0.0, 0.0, 12.6752]], "positions": [[-0.0, -0.0, -0.0], [1.5844, 1.5844, 1.5844], [-0.0, -0.0, 3.1688], [1.5844, 1.5844, 4.7532], [-0.0, -0.0, 6.3376], [1.5844, 1.5844, 7.922], [-0.0, -0.0, 9.5064], [1.5844, 1.5844, 11.0908], [-0.0, 3.1688, -0.0], [1.5844, 4.7532, 1.5844], [-0.0, 3.1688, 3.1688], [1.5844, 4.7532, 4.7532], [-0.0, 3.1688, 6.3376], [1.5844, 4.7532, 7.922], [-0.0, 3.1688, 9.5064], [1.5844, 4.7532, 11.0908], [-0.0, 6.3376, -0.0], [1.5844, 7.922, 1.5844], [-0.0, 6.3376, 3.1688], [1.5844, 7.922, 4.7532], [-0.0, 6.3376, 6.3376], [1.5844, 7.922, 7.922], [-0.0, 6.3376, 9.5064], [1.5844, 7.922, 11.0908], [-0.0, 9.5064, -0.0], [1.5844, 11.0908, 1.5844], [-0.0, 9.5064, 3.1688], [1.5844, 11.0908, 4.7532], [-0.0, 9.5064, 6.3376], [1.5844, 11.0908, 7.922], [-0.0, 9.5064, 9.5064], [1.5844, 11.0908, 11.0908], [3.1688, -0.0, -0.0], [4.7532, 1.5844, 1.5844], [3.1688, -0.0, 3.1688], [4.7532, 1.5844, 4.7532], [3.1688, -0.0, 6.3376], [4.7532, 1.5844, 7.922], [3.1688, -0.0, 9.5064], [4.7532, 1.5844, 11.0908], [3.1688, 3.1688, -0.0], [4.7532, 4.7532, 1.5844], [3.1688, 3.1688, 3.1688], [4.7532, 4.7532, 4.7532], [3.1688, 3.1688, 6.3376], [4.7532, 4.7532, 7.922], [3.1688, 3.1688, 9.5064], [4.7532, 4.7532, 11.0908], [3.1688, 6.3376, -0.0], [4.7532, 7.922, 1.5844], [3.1688, 6.3376, 3.1688], [4.7532, 7.922, 4.7532], [3.1688, 6.3376, 6.3376], [4.7532, 7.922, 7.922], [3.1688, 6.3376, 9.5064], [4.7532, 7.922, 11.0908], [3.1688, 9.5064, -0.0], [4.7532, 11.0908, 1.5844], [3.1688, 9.5064, 3.1688], [4.7532, 11.0908, 4.7532], [3.1688, 9.5064, 6.3376], [4.7532, 11.0908, 7.922], [3.1688, 9.5064, 9.5064], [4.7532, 11.0908, 11.0908], [6.3376, -0.0, -0.0], [7.922, 1.5844, 1.5844], [6.3376, -0.0, 3.1688], [7.922, 1.5844, 4.7532], [6.3376, -0.0, 6.3376], [7.922, 1.5844, 7.922], [6.3376, -0.0, 9.5064], [7.922, 1.5844, 11.0908], [6.3376, 3.1688, -0.0], [7.922, 4.7532, 1.5844], [6.3376, 3.1688, 3.1688], [7.922, 4.7532, 4.7532], [6.3376, 3.1688, 6.3376], [7.922, 4.7532, 7.922], [6.3376, 3.1688, 9.5064], [7.922, 4.7532, 11.0908], [6.3376, 6.3376, -0.0], [7.922, 7.922, 1.5844], [6.3376, 6.3376, 3.1688], [7.922, 7.922, 4.7532], [6.3376, 6.3376, 6.3376], [7.922, 7.922, 7.922], [6.3376, 6.3376, 9.5064], [7.922, 7.922, 11.0908], [6.3376, 9.5064, -0.0], [7.922, 11.0908, 1.5844], [6.3376, 9.5064, 3.1688], [7.922, 11.0908, 4.7532], [6.3376, 9.5064, 6.3376], [7.922, 11.0908, 7.922], [6.3376, 9.5064, 9.5064], [7.922, 11.0908, 11.0908], [9.5064, -0.0, -0.0], [11.0908, 1.5844, 1.5844], [9.5064, -0.0, 3.1688], [11.0908, 1.5844, 4.7532], [9.5064, -0.0, 6.3376], [11.0908, 1.5844, 7.922], [9.5064, -0.0, 9.5064], [11.0908, 1.5844, 11.0908], [9.5064, 3.1688, -0.0], [11.0908, 4.7532, 1.5844], [9.5064, 3.1688, 3.1688], [11.0908, 4.7532, 4.7532], [9.5064, 3.1688, 6.3376], [11.0908, 4.7532, 7.922], [9.5064, 3.1688, 9.5064], [11.0908, 4.7532, 11.0908], [9.5064, 6.3376, -0.0], [11.0908, 7.922, 1.5844], [9.5064, 6.3376, 3.1688], [11.0908, 7.922, 4.7532], [9.5064, 6.3376, 6.3376], [11.0908, 7.922, 7.922], [9.5064, 6.3376, 9.5064], [11.0908, 7.922, 11.0908], [9.5064, 9.5064, -0.0], [11.0908, 11.0908, 1.5844], [9.5064, 9.5064, 3.1688], [11.0908, 11.0908, 4.7532], [9.5064, 9.5064, 6.3376], [11.0908, 11.0908, 7.922], [9.5064, 9.5064, 9.5064], [11.0908, 11.0908, 11.0908]]}}, {"cell": "grain with one Mg", "site": "in place of one W, 14 neighbours at 2.78–3.14 Å and the next at 4.48", "energy_from_the_grain_eV": 0.0, "k_mesh": [6, 6, 6], "energy_eV": -1322381.8316457472, "stress_GPa": [[-0.0132, 0.0, -0.0], [0.0, -0.0132, -0.0], [-0.0, -0.0, -0.0132]], "total_site_moment_bohr_magnetons": 0.0, "start_made_by": "relaxation in the learned potential PET-OMat", "start_angstrom": {"symbols": ["Mg", "W", "W", "W", "W", "W", "W", "W", "W", "W", "W", "W", "W", "W", "W", "W", "W", "W", "W", "W", "W", "W", "W", "W", "W", "W", "W", "W", "W", "W", "W", "W", "W", "W", "W", "W", "W", "W", "W", "W", "W", "W", "W", "W", "W", "W", "W", "W", "W", "W", "W", "W", "W", "W", "W", "W", "W", "W", "W", "W", "W", "W", "W", "W", "W", "W", "W", "W", "W", "W", "W", "W", "W", "W", "W", "W", "W", "W", "W", "W", "W", "W", "W", "W", "W", "W", "W", "W", "W", "W", "W", "W", "W", "W", "W", "W", "W", "W", "W", "W", "W", "W", "W", "W", "W", "W", "W", "W", "W", "W", "W", "W", "W", "W", "W", "W", "W", "W", "W", "W", "W", "W", "W", "W", "W", "W", "W", "W"], "cell": [[12.6752, 0.0, 0.0], [0.0, 12.6752, 0.0], [0.0, 0.0, 12.6752]], "positions": [[0.000457, 0.001355, 0.004553], [1.606468, 1.607366, 1.610563], [0.000457, 0.001355, 3.141863], [1.584038, 1.584937, 4.762843], [0.000457, 0.001355, 6.342153], [1.584038, 1.584937, 7.921462], [0.000457, 0.001355, 9.542442], [1.606468, 1.607366, 11.073742], [0.000457, 3.138666, 0.004553], [1.584038, 4.759646, 1.588134], [0.000457, 3.171946, 3.175143], [1.58423, 4.753849, 4.757046], [0.000457, 3.168839, 6.342153], [1.58423, 4.753849, 7.92726], [0.000457, 3.171946, 9.509163], [1.584038, 4.759646, 11.096172], [0.000457, 6.338955, 0.004553], [1.584038, 7.918265, 1.588134], [0.000457, 6.338955, 3.172036], [1.58423, 7.924062, 4.757046], [0.000457, 6.338955, 6.342153], [1.58423, 7.924062, 7.92726], [0.000457, 6.338955, 9.512269], [1.584038, 7.918265, 11.096172], [0.000457, 9.539245, 0.004553], [1.606468, 11.070545, 1.610563], [0.000457, 9.505965, 3.175143], [1.584038, 11.092974, 4.762843], [0.000457, 9.509072, 6.342153], [1.584038, 11.092974, 7.921462], [0.000457, 9.505965, 9.509163], [1.606468, 11.070545, 11.073742], [3.137768, 0.001355, 0.004553], [4.758748, 1.584937, 1.588134], [3.171047, 0.001355, 3.175143], [4.75295, 1.585128, 4.757046], [3.167941, 0.001355, 6.342153], [4.75295, 1.585128, 7.92726], [3.171047, 0.001355, 9.509163], [4.758748, 1.584937, 11.096172], [3.171047, 3.171946, 0.004553], [4.75295, 4.753849, 1.588326], [3.167373, 3.168271, 3.171468], [4.754221, 4.755119, 4.758317], [3.168881, 3.169779, 6.342153], [4.754221, 4.755119, 7.925989], [3.167373, 3.168271, 9.512837], [4.75295, 4.753849, 11.09598], [3.167941, 6.338955, 0.004553], [4.75295, 7.924062, 1.588326], [3.168881, 6.338955, 3.172976], [4.754221, 7.922792, 4.758317], [3.170355, 6.338955, 6.342153], [4.754221, 7.922792, 7.925989], [3.168881, 6.338955, 9.511329], [4.75295, 7.924062, 11.09598], [3.171047, 9.505965, 0.004553], [4.758748, 11.092974, 1.588134], [3.167373, 9.50964, 3.171468], [4.75295, 11.092783, 4.757046], [3.168881, 9.508132, 6.342153], [4.75295, 11.092783, 7.92726], [3.167373, 9.50964, 9.512837], [4.758748, 11.092974, 11.096172], [6.338057, 0.001355, 0.004553], [7.917367, 1.584937, 1.588134], [6.338057, 0.001355, 3.172036], [7.923164, 1.585128, 4.757046], [6.338057, 0.001355, 6.342153], [7.923164, 1.585128, 7.92726], [6.338057, 0.001355, 9.512269], [7.917367, 1.584937, 11.096172], [6.338057, 3.168839, 0.004553], [7.923164, 4.753849, 1.588326], [6.338057, 3.169779, 3.172976], [7.921893, 4.755119, 4.758317], [6.338057, 3.171254, 6.342153], [7.921893, 4.755119, 7.925989], [6.338057, 3.169779, 9.511329], [7.923164, 4.753849, 11.09598], [6.338057, 6.338955, 0.004553], [7.923164, 7.924062, 1.588326], [6.338057, 6.338955, 3.174451], [7.921893, 7.922792, 4.758317], [6.338057, 6.338955, 6.342153], [7.921893, 7.922792, 7.925989], [6.338057, 6.338955, 9.509855], [7.923164, 7.924062, 11.09598], [6.338057, 9.509072, 0.004553], [7.917367, 11.092974, 1.588134], [6.338057, 9.508132, 3.172976], [7.923164, 11.092783, 4.757046], [6.338057, 9.506657, 6.342153], [7.923164, 11.092783, 7.92726], [6.338057, 9.508132, 9.511329], [7.917367, 11.092974, 11.096172], [9.538347, 0.001355, 0.004553], [11.069647, 1.607366, 1.610563], [9.505067, 0.001355, 3.175143], [11.092076, 1.584937, 4.762843], [9.508174, 0.001355, 6.342153], [11.092076, 1.584937, 7.921462], [9.505067, 0.001355, 9.509163], [11.069647, 1.607366, 11.073742], [9.505067, 3.171946, 0.004553], [11.092076, 4.759646, 1.588134], [9.508742, 3.168271, 3.171468], [11.091884, 4.753849, 4.757046], [9.507234, 3.169779, 6.342153], [11.091884, 4.753849, 7.92726], [9.508742, 3.168271, 9.512837], [11.092076, 4.759646, 11.096172], [9.508174, 6.338955, 0.004553], [11.092076, 7.918265, 1.588134], [9.507234, 6.338955, 3.172976], [11.091884, 7.924062, 4.757046], [9.505759, 6.338955, 6.342153], [11.091884, 7.924062, 7.92726], [9.507234, 6.338955, 9.511329], [11.092076, 7.918265, 11.096172], [9.505067, 9.505965, 0.004553], [11.069647, 11.070545, 1.610563], [9.508742, 9.50964, 3.171468], [11.092076, 11.092974, 4.762843], [9.507234, 9.508132, 6.342153], [11.092076, 11.092974, 7.921462], [9.508742, 9.50964, 9.512837], [11.069647, 11.070545, 11.073742]]}, "relaxed_by_dft_angstrom": {"symbols": ["Mg", "W", "W", "W", "W", "W", "W", "W", "W", "W", "W", "W", "W", "W", "W", "W", "W", "W", "W", "W", "W", "W", "W", "W", "W", "W", "W", "W", "W", "W", "W", "W", "W", "W", "W", "W", "W", "W", "W", "W", "W", "W", "W", "W", "W", "W", "W", "W", "W", "W", "W", "W", "W", "W", "W", "W", "W", "W", "W", "W", "W", "W", "W", "W", "W", "W", "W", "W", "W", "W", "W", "W", "W", "W", "W", "W", "W", "W", "W", "W", "W", "W", "W", "W", "W", "W", "W", "W", "W", "W", "W", "W", "W", "W", "W", "W", "W", "W", "W", "W", "W", "W", "W", "W", "W", "W", "W", "W", "W", "W", "W", "W", "W", "W", "W", "W", "W", "W", "W", "W", "W", "W", "W", "W", "W", "W", "W", "W"], "cell": [[12.6752, 0.0, 0.0], [0.0, 12.6752, 0.0], [0.0, 0.0, 12.6752]], "positions": [[0.000457, 0.001355, 0.004553], [1.606468, 1.607366, 1.610563], [0.000457, 0.001355, 3.141863], [1.584038, 1.584937, 4.762843], [0.000457, 0.001355, 6.342153], [1.584038, 1.584937, 7.921462], [0.000457, 0.001355, 9.542442], [1.606468, 1.607366, 11.073742], [0.000457, 3.138666, 0.004553], [1.584038, 4.759646, 1.588134], [0.000457, 3.171946, 3.175143], [1.58423, 4.753849, 4.757046], [0.000457, 3.168839, 6.342153], [1.58423, 4.753849, 7.92726], [0.000457, 3.171946, 9.509163], [1.584038, 4.759646, 11.096172], [0.000457, 6.338955, 0.004553], [1.584038, 7.918265, 1.588134], [0.000457, 6.338955, 3.172036], [1.58423, 7.924062, 4.757046], [0.000457, 6.338955, 6.342153], [1.58423, 7.924062, 7.92726], [0.000457, 6.338955, 9.512269], [1.584038, 7.918265, 11.096172], [0.000457, 9.539245, 0.004553], [1.606468, 11.070545, 1.610563], [0.000457, 9.505965, 3.175143], [1.584038, 11.092974, 4.762843], [0.000457, 9.509072, 6.342153], [1.584038, 11.092974, 7.921462], [0.000457, 9.505965, 9.509163], [1.606468, 11.070545, 11.073742], [3.137768, 0.001355, 0.004553], [4.758748, 1.584937, 1.588134], [3.171047, 0.001355, 3.175143], [4.75295, 1.585128, 4.757046], [3.167941, 0.001355, 6.342153], [4.75295, 1.585128, 7.92726], [3.171047, 0.001355, 9.509163], [4.758748, 1.584937, 11.096172], [3.171047, 3.171946, 0.004553], [4.75295, 4.753849, 1.588326], [3.167373, 3.168271, 3.171468], [4.754221, 4.755119, 4.758317], [3.168881, 3.169779, 6.342153], [4.754221, 4.755119, 7.925989], [3.167373, 3.168271, 9.512837], [4.75295, 4.753849, 11.09598], [3.167941, 6.338955, 0.004553], [4.75295, 7.924062, 1.588326], [3.168881, 6.338955, 3.172976], [4.754221, 7.922792, 4.758317], [3.170355, 6.338955, 6.342153], [4.754221, 7.922792, 7.925989], [3.168881, 6.338955, 9.511329], [4.75295, 7.924062, 11.09598], [3.171047, 9.505965, 0.004553], [4.758748, 11.092974, 1.588134], [3.167373, 9.50964, 3.171468], [4.75295, 11.092783, 4.757046], [3.168881, 9.508132, 6.342153], [4.75295, 11.092783, 7.92726], [3.167373, 9.50964, 9.512837], [4.758748, 11.092974, 11.096172], [6.338057, 0.001355, 0.004553], [7.917367, 1.584937, 1.588134], [6.338057, 0.001355, 3.172036], [7.923164, 1.585128, 4.757046], [6.338057, 0.001355, 6.342153], [7.923164, 1.585128, 7.92726], [6.338057, 0.001355, 9.512269], [7.917367, 1.584937, 11.096172], [6.338057, 3.168839, 0.004553], [7.923164, 4.753849, 1.588326], [6.338057, 3.169779, 3.172976], [7.921893, 4.755119, 4.758317], [6.338057, 3.171254, 6.342153], [7.921893, 4.755119, 7.925989], [6.338057, 3.169779, 9.511329], [7.923164, 4.753849, 11.09598], [6.338057, 6.338955, 0.004553], [7.923164, 7.924062, 1.588326], [6.338057, 6.338955, 3.174451], [7.921893, 7.922792, 4.758317], [6.338057, 6.338955, 6.342153], [7.921893, 7.922792, 7.925989], [6.338057, 6.338955, 9.509855], [7.923164, 7.924062, 11.09598], [6.338057, 9.509072, 0.004553], [7.917367, 11.092974, 1.588134], [6.338057, 9.508132, 3.172976], [7.923164, 11.092783, 4.757046], [6.338057, 9.506657, 6.342153], [7.923164, 11.092783, 7.92726], [6.338057, 9.508132, 9.511329], [7.917367, 11.092974, 11.096172], [9.538347, 0.001355, 0.004553], [11.069647, 1.607366, 1.610563], [9.505067, 0.001355, 3.175143], [11.092076, 1.584937, 4.762843], [9.508174, 0.001355, 6.342153], [11.092076, 1.584937, 7.921462], [9.505067, 0.001355, 9.509163], [11.069647, 1.607366, 11.073742], [9.505067, 3.171946, 0.004553], [11.092076, 4.759646, 1.588134], [9.508742, 3.168271, 3.171468], [11.091884, 4.753849, 4.757046], [9.507234, 3.169779, 6.342153], [11.091884, 4.753849, 7.92726], [9.508742, 3.168271, 9.512837], [11.092076, 4.759646, 11.096172], [9.508174, 6.338955, 0.004553], [11.092076, 7.918265, 1.588134], [9.507234, 6.338955, 3.172976], [11.091884, 7.924062, 4.757046], [9.505759, 6.338955, 6.342153], [11.091884, 7.924062, 7.92726], [9.507234, 6.338955, 9.511329], [11.092076, 7.918265, 11.096172], [9.505067, 9.505965, 0.004553], [11.069647, 11.070545, 1.610563], [9.508742, 9.50964, 3.171468], [11.092076, 11.092974, 4.762843], [9.507234, 9.508132, 6.342153], [11.092076, 11.092974, 7.921462], [9.508742, 9.50964, 9.512837], [11.069647, 11.070545, 11.073742]]}}, {"cell": "clean Σ3(111) tilt boundary", "k_mesh": [5, 5, 2], "energy_eV": -998118.0298213629, "stress_GPa": [[3.2011, 0.0045, -0.0], [0.0045, 3.2063, 0.0], [-0.0, 0.0, 0.6049]], "total_site_moment_bohr_magnetons": 0.0, "start_made_by": "relaxation in the learned potential PET-OMat", "start_angstrom": {"symbols": ["W", "W", "W", "W", "W", "W", "W", "W", "W", "W", "W", "W", "W", "W", "W", "W", "W", "W", "W", "W", "W", "W", "W", "W", "W", "W", "W", "W", "W", "W", "W", "W", "W", "W", "W", "W", "W", "W", "W", "W", "W", "W", "W", "W", "W", "W", "W", "W", "W", "W", "W", "W", "W", "W", "W", "W", "W", "W", "W", "W", "W", "W", "W", "W", "W", "W", "W", "W", "W", "W", "W", "W", "W", "W", "W", "W", "W", "W", "W", "W", "W", "W", "W", "W", "W", "W", "W", "W", "W", "W", "W", "W", "W", "W", "W", "W"], "cell": [[8.96272, -0.0, -0.0], [4.48136, 7.761943, -0.0], [-2.24068, 1.293657, 22.683283]], "positions": [[3.373783, 1.951391, 17.48035], [5.614534, 3.245007, 18.725477], [7.855053, 4.538757, 19.48855], [3.374066, 1.951228, 20.377689], [5.614447, 3.245057, 21.345914], [7.854928, 4.538829, 22.229298], [1.132801, 0.657908, 0.478503], [3.373283, 1.95168, 1.361887], [5.613664, 3.245509, 2.330112], [1.132676, 0.65798, 3.219251], [3.373195, 1.95173, 3.982324], [5.613946, 3.245346, 5.227451], [5.614208, 3.245195, 16.236951], [3.373164, 4.539063, 15.473301], [3.37325, 1.951699, 14.583852], [5.613972, 3.245331, 13.614098], [3.37338, 4.538938, 12.741907], [3.373524, 1.95154, 11.819066], [5.614205, 3.245197, 10.888735], [1.132989, 0.657799, 9.965894], [3.373757, 1.951406, 9.093703], [5.614479, 3.245039, 8.123949], [1.133206, 0.657674, 7.2345], [3.373521, 1.951542, 6.47085], [5.614463, 5.832362, 17.48035], [7.855214, 7.125979, 18.725477], [10.095733, 8.419729, 19.48855], [5.614745, 5.832199, 20.377689], [7.855127, 7.126029, 21.345914], [10.095608, 8.419801, 22.229298], [3.373481, 4.538879, 0.478503], [5.613963, 5.832651, 1.361887], [7.854344, 7.126481, 2.330112], [3.373356, 4.538952, 3.219251], [5.613875, 5.832702, 3.982324], [7.854626, 7.126318, 5.227451], [7.854888, 7.126167, 16.236951], [5.613844, 8.420034, 15.473301], [5.61393, 5.83267, 14.583852], [7.854652, 7.126303, 13.614098], [5.61406, 8.419909, 12.741907], [5.614204, 5.832512, 11.819066], [7.854885, 7.126169, 10.888735], [3.373669, 4.538771, 9.965894], [5.614437, 5.832377, 9.093703], [7.855159, 7.12601, 8.123949], [3.373886, 4.538646, 7.2345], [5.614201, 5.832514, 6.47085], [-1.107577, 1.951391, 17.48035], [1.133174, 3.245007, 18.725477], [3.373693, 4.538757, 19.48855], [-1.107294, 1.951228, 20.377689], [1.133087, 3.245057, 21.345914], [3.373568, 4.538829, 22.229298], [5.614161, 0.657908, 0.478503], [7.854642, 1.95168, 1.361887], [10.095024, 3.245509, 2.330112], [5.614036, 0.65798, 3.219251], [7.854555, 1.95173, 3.982324], [10.095306, 3.245346, 5.227451], [1.132848, 3.245195, 16.236951], [7.854524, 4.539063, 15.473301], [7.85461, 1.951699, 14.583852], [1.132612, 3.245331, 13.614098], [7.85474, 4.538938, 12.741907], [7.854884, 1.95154, 11.819066], [1.132845, 3.245197, 10.888735], [5.614349, 0.657799, 9.965894], [7.855117, 1.951406, 9.093703], [1.133119, 3.245039, 8.123949], [5.614566, 0.657674, 7.2345], [7.854881, 1.951542, 6.47085], [1.133103, 5.832362, 17.48035], [3.373854, 7.125979, 18.725477], [5.614373, 8.419729, 19.48855], [1.133386, 5.832199, 20.377689], [3.373767, 7.126029, 21.345914], [5.614248, 8.419801, 22.229298], [7.854841, 4.538879, 0.478503], [10.095322, 5.832651, 1.361887], [12.335704, 7.126481, 2.330112], [7.854716, 4.538952, 3.219251], [10.095235, 5.832702, 3.982324], [12.335986, 7.126318, 5.227451], [3.373528, 7.126167, 16.236951], [10.095204, 8.420034, 15.473301], [10.09529, 5.83267, 14.583852], [3.373292, 7.126303, 13.614098], [10.09542, 8.419909, 12.741907], [10.095564, 5.832512, 11.819066], [3.373525, 7.126169, 10.888735], [7.855029, 4.538771, 9.965894], [10.095797, 5.832377, 9.093703], [3.373799, 7.12601, 8.123949], [7.855245, 4.538646, 7.2345], [10.095561, 5.832514, 6.47085]]}, "relaxed_by_dft_angstrom": {"symbols": ["W", "W", "W", "W", "W", "W", "W", "W", "W", "W", "W", "W", "W", "W", "W", "W", "W", "W", "W", "W", "W", "W", "W", "W", "W", "W", "W", "W", "W", "W", "W", "W", "W", "W", "W", "W", "W", "W", "W", "W", "W", "W", "W", "W", "W", "W", "W", "W", "W", "W", "W", "W", "W", "W", "W", "W", "W", "W", "W", "W", "W", "W", "W", "W", "W", "W", "W", "W", "W", "W", "W", "W", "W", "W", "W", "W", "W", "W", "W", "W", "W", "W", "W", "W", "W", "W", "W", "W", "W", "W", "W", "W", "W", "W", "W", "W"], "cell": [[8.96272, 0.0, 0.0], [4.48136, 7.761943, 0.0], [-2.24068, 1.293657, 22.683283]], "positions": [[3.37345, 1.951583, 17.48807], [5.614173, 3.245215, 18.728719], [7.8549, 4.538845, 19.471028], [3.373553, 1.951524, 20.388191], [5.614162, 3.245222, 21.335154], [7.854886, 4.538853, 22.244527], [1.132843, 0.657884, 0.463274], [3.373567, 1.951516, 1.372647], [5.614177, 3.245213, 2.31961], [1.132829, 0.657892, 3.236773], [3.373556, 1.951522, 3.979082], [5.61428, 3.245154, 5.219731], [5.614155, 3.245226, 16.237531], [3.373458, 4.538893, 15.479676], [3.373469, 1.951572, 14.577424], [5.614112, 3.245251, 13.626086], [3.373487, 4.538876, 12.730171], [3.373558, 1.951521, 11.828872], [5.614171, 3.245217, 10.878929], [1.132883, 0.657861, 9.97763], [3.373617, 1.951486, 9.081715], [5.614261, 3.245165, 8.130377], [1.132911, 0.657844, 7.228125], [3.373575, 1.951511, 6.47027], [5.61413, 5.832555, 17.48807], [7.854853, 7.126187, 18.728719], [10.09558, 8.419817, 19.471028], [5.614233, 5.832495, 20.388191], [7.854842, 7.126193, 21.335154], [10.095566, 8.419825, 22.244527], [3.373523, 4.538855, 0.463274], [5.614247, 5.832487, 1.372647], [7.854857, 7.126185, 2.31961], [3.373509, 4.538863, 3.236773], [5.614236, 5.832494, 3.979082], [7.85496, 7.126125, 5.219731], [7.854835, 7.126198, 16.237531], [5.614138, 8.419864, 15.479676], [5.614149, 5.832544, 14.577424], [7.854792, 7.126222, 13.626086], [5.614167, 8.419848, 12.730171], [5.614238, 5.832492, 11.828872], [7.854851, 7.126188, 10.878929], [3.373563, 4.538832, 9.97763], [5.614297, 5.832458, 9.081715], [7.854941, 7.126136, 8.130377], [3.373591, 4.538816, 7.228125], [5.614255, 5.832483, 6.47027], [-1.10791, 1.951583, 17.48807], [1.132813, 3.245215, 18.728719], [3.37354, 4.538845, 19.471028], [-1.107807, 1.951524, 20.388191], [1.132802, 3.245222, 21.335154], [3.373526, 4.538853, 22.244527], [5.614203, 0.657884, 0.463274], [7.854927, 1.951516, 1.372647], [10.095537, 3.245213, 2.31961], [5.614189, 0.657892, 3.236773], [7.854916, 1.951522, 3.979082], [10.09564, 3.245154, 5.219731], [1.132795, 3.245226, 16.237531], [7.854818, 4.538893, 15.479676], [7.854829, 1.951572, 14.577424], [1.132752, 3.245251, 13.626086], [7.854847, 4.538876, 12.730171], [7.854918, 1.951521, 11.828872], [1.132811, 3.245217, 10.878929], [5.614243, 0.657861, 9.97763], [7.854977, 1.951486, 9.081715], [1.132901, 3.245165, 8.130377], [5.614271, 0.657844, 7.228125], [7.854935, 1.951511, 6.47027], [1.13277, 5.832555, 17.48807], [3.373493, 7.126187, 18.728719], [5.61422, 8.419817, 19.471028], [1.132873, 5.832495, 20.388191], [3.373482, 7.126193, 21.335154], [5.614206, 8.419825, 22.244527], [7.854883, 4.538855, 0.463274], [10.095607, 5.832487, 1.372647], [12.336217, 7.126185, 2.31961], [7.854869, 4.538863, 3.236773], [10.095596, 5.832494, 3.979082], [12.33632, 7.126125, 5.219731], [3.373475, 7.126198, 16.237531], [10.095498, 8.419864, 15.479676], [10.095509, 5.832544, 14.577424], [3.373432, 7.126222, 13.626086], [10.095527, 8.419848, 12.730171], [10.095598, 5.832492, 11.828872], [3.373491, 7.126188, 10.878929], [7.854923, 4.538832, 9.97763], [10.095657, 5.832458, 9.081715], [3.373581, 7.126136, 8.130377], [7.854951, 4.538816, 7.228125], [10.095615, 5.832483, 6.47027]]}}, {"cell": "Σ3(111) tilt boundary with one Mg", "site": "in place of one W, 0.0 Å from site 3, 14 neighbours at 2.91–3.26 Å and the next at 4.48", "energy_from_the_grain_eV": -0.714, "k_mesh": [5, 5, 2], "energy_eV": -989646.6102531784, "stress_GPa": [[2.6548, 0.0026, -0.0011], [0.0026, 2.6579, 0.0006], [-0.0011, 0.0006, 0.3987]], "total_site_moment_bohr_magnetons": 0.0, "start_made_by": "relaxation in the learned potential PET-OMat", "start_angstrom": {"symbols": ["W", "W", "W", "W", "W", "W", "W", "W", "W", "W", "W", "W", "W", "W", "W", "W", "W", "W", "W", "W", "W", "W", "W", "W", "W", "W", "W", "W", "W", "W", "W", "W", "W", "W", "W", "W", "W", "W", "W", "W", "W", "W", "W", "W", "W", "W", "W", "W", "W", "W", "W", "W", "W", "W", "W", "W", "W", "W", "W", "Mg", "W", "W", "W", "W", "W", "W", "W", "W", "W", "W", "W", "W", "W", "W", "W", "W", "W", "W", "W", "W", "W", "W", "W", "W", "W", "W", "W", "W", "W", "W", "W", "W", "W", "W", "W", "W"], "cell": [[8.96272, 0.0, 0.0], [4.48136, 7.761943, 0.0], [-2.24068, 1.293657, 22.683283]], "positions": [[3.374803, 1.955243, 17.49226], [5.615433, 3.249011, 18.73267], [7.855771, 4.542784, 19.472137], [3.374729, 1.955287, 20.390304], [5.615133, 3.249214, 21.337467], [7.855917, 4.542699, 22.248911], [1.133885, 0.664099, 0.46419], [3.38024, 1.952105, 1.370628], [5.615419, 3.262983, 2.307438], [1.133798, 0.668683, 3.25376], [3.421368, 1.928359, 3.969214], [5.616332, 3.268218, 5.223946], [5.614476, 3.249652, 16.242892], [3.373962, 4.543096, 15.486122], [3.3744, 1.955476, 14.584832], [5.61498, 3.249476, 13.633005], [3.3733, 4.542016, 12.73701], [3.374855, 1.955215, 11.835942], [5.61529, 3.253061, 10.88836], [1.133921, 0.664264, 9.986213], [3.380187, 1.952134, 9.093492], [5.615001, 3.262477, 8.152067], [1.133253, 0.668518, 7.222107], [3.418975, 1.929741, 6.488892], [5.615418, 5.836253, 17.492744], [7.856042, 7.129861, 18.73267], [10.096743, 8.423587, 19.472961], [5.61648, 5.83564, 20.391492], [7.855717, 7.130018, 21.337467], [10.099978, 8.421719, 22.244291], [3.372508, 4.541508, 0.46419], [5.615062, 5.836458, 1.381476], [7.843935, 7.122887, 2.307438], [3.368495, 4.53929, 3.25376], [5.615667, 5.836109, 3.98794], [7.839858, 7.119478, 5.223946], [7.855009, 7.130369, 16.242892], [5.614597, 8.423989, 15.486122], [5.615058, 5.836461, 14.584312], [7.855414, 7.130021, 13.633005], [5.615201, 8.425103, 12.73701], [5.615394, 5.836267, 11.836393], [7.852464, 7.127959, 10.88836], [3.372384, 4.541394, 9.986213], [5.61518, 5.83639, 9.082932], [7.844166, 7.123502, 8.152067], [3.368364, 4.539845, 7.222107], [5.614522, 5.83677, 6.472846], [-1.106492, 1.955173, 17.492699], [1.133914, 3.24902, 18.732579], [3.374421, 4.543096, 19.472888], [-1.10661, 1.956522, 20.39151], [1.133618, 3.249193, 21.337502], [3.374631, 4.546589, 22.244225], [5.615264, 0.661713, 0.460668], [7.850006, 1.952172, 1.3705], [10.09666, 3.249006, 2.317931], [5.615, 0.661866, 3.242693], [7.809915, 1.928135, 3.96909], [10.096219, 3.249261, 5.223613], [1.13321, 3.249428, 16.24249], [7.855263, 4.543078, 15.486144], [7.855582, 1.955453, 14.584946], [1.133599, 3.249204, 13.632717], [7.857199, 4.54196, 12.737082], [7.855831, 1.955195, 11.836093], [1.133836, 3.249067, 10.883227], [5.615269, 0.66171, 9.988548], [7.849915, 1.952133, 9.093569], [1.133816, 3.249079, 8.141489], [5.614486, 0.662161, 7.22964], [7.810509, 1.929807, 6.488974], [1.134216, 5.836194, 17.492699], [3.374628, 7.129973, 18.732748], [5.614826, 8.423591, 19.472888], [1.13299, 5.835623, 20.39151], [3.374331, 7.130144, 21.337326], [5.611905, 8.421662, 22.244225], [7.857905, 4.541552, 0.464276], [10.096425, 5.843084, 1.3705], [12.349331, 7.123056, 2.30784], [7.86223, 4.539055, 3.254294], [10.097196, 5.889822, 3.96909], [12.354923, 7.119826, 5.224061], [3.373933, 7.130375, 16.242788], [10.095927, 8.424059, 15.486235], [10.096371, 5.836614, 14.584946], [3.374561, 7.130012, 13.633005], [10.096575, 8.423685, 12.73785], [10.09672, 5.836527, 11.836093], [3.378126, 7.127954, 10.888342], [7.858056, 4.541465, 9.986173], [10.096412, 5.843181, 9.093569], [3.385734, 7.123561, 8.152122], [7.860796, 4.539883, 7.222348], [10.096045, 5.888471, 6.488974]]}, "relaxed_by_dft_angstrom": {"symbols": ["W", "W", "W", "W", "W", "W", "W", "W", "W", "W", "W", "W", "W", "W", "W", "W", "W", "W", "W", "W", "W", "W", "W", "W", "W", "W", "W", "W", "W", "W", "W", "W", "W", "W", "W", "W", "W", "W", "W", "W", "W", "W", "W", "W", "W", "W", "W", "W", "W", "W", "W", "W", "W", "W", "W", "W", "W", "W", "W", "Mg", "W", "W", "W", "W", "W", "W", "W", "W", "W", "W", "W", "W", "W", "W", "W", "W", "W", "W", "W", "W", "W", "W", "W", "W", "W", "W", "W", "W", "W", "W", "W", "W", "W", "W", "W", "W"], "cell": [[8.96272, 0.0, 0.0], [4.48136, 7.761943, 0.0], [-2.24068, 1.293657, 22.683283]], "positions": [[3.374468, 1.955437, 17.494079], [5.61371, 3.247357, 18.731574], [7.855805, 4.542764, 19.475149], [3.374811, 1.955239, 20.389193], [5.611468, 3.246828, 21.337428], [7.856111, 4.542588, 22.241872], [1.134063, 0.666149, 0.465981], [3.382145, 1.951005, 1.366598], [5.61523, 3.265194, 2.312026], [1.133936, 0.672919, 3.252495], [3.426899, 1.925166, 3.967524], [5.615171, 3.276726, 5.223783], [5.616153, 3.250489, 16.243591], [3.374283, 4.54339, 15.489512], [3.37534, 1.954933, 14.587915], [5.614768, 3.250759, 13.633529], [3.372, 4.541265, 12.741478], [3.376768, 1.954109, 11.83706], [5.614937, 3.25345, 10.892107], [1.133584, 0.666482, 9.983757], [3.382934, 1.950549, 9.095533], [5.614971, 3.264736, 8.149201], [1.133651, 0.672949, 7.218455], [3.426004, 1.925683, 6.490219], [5.614946, 5.836525, 17.489583], [7.856613, 7.13218, 18.731574], [10.098191, 8.422751, 19.472845], [5.618071, 5.834721, 20.38422], [7.85595, 7.134386, 21.337428], [10.100886, 8.421195, 22.240403], [3.370822, 4.540329, 0.465981], [5.615238, 5.836356, 1.384617], [7.841926, 7.121945, 2.312026], [3.364895, 4.537054, 3.252495], [5.615195, 5.836382, 3.986046], [7.831909, 7.11623, 5.223783], [7.855122, 7.128498, 16.243591], [5.614502, 8.423564, 15.489512], [5.614493, 5.836786, 14.581625], [7.854197, 7.129562, 13.633529], [5.615202, 8.426603, 12.741478], [5.615097, 5.836438, 11.829321], [7.85195, 7.12807, 10.892107], [3.370294, 4.540578, 9.983757], [5.614961, 5.836517, 9.078748], [7.842193, 7.122398, 8.149201], [3.364727, 4.537285, 7.218455], [5.615157, 5.836404, 6.47323], [-1.107106, 1.955162, 17.493584], [1.135718, 3.24798, 18.730735], [3.374941, 4.544331, 19.472244], [-1.106606, 1.958114, 20.384817], [1.137875, 3.246735, 21.337107], [3.374742, 4.547494, 22.24021], [5.615309, 0.661687, 0.463339], [7.848671, 1.950978, 1.366487], [10.096774, 3.248941, 2.321861], [5.615305, 0.661689, 3.231494], [7.803719, 1.925335, 3.967485], [10.096402, 3.249156, 5.228292], [1.132447, 3.249869, 16.242383], [7.855689, 4.542831, 15.487824], [7.854606, 1.954449, 14.586135], [1.133763, 3.249109, 13.631499], [7.857942, 4.541531, 12.740999], [7.85315, 1.954252, 11.83693], [1.133531, 3.249243, 10.890499], [5.615012, 0.661858, 9.988771], [7.84712, 1.950363, 9.095503], [1.13376, 3.249111, 8.141179], [5.614979, 0.661878, 7.239083], [7.803958, 1.925586, 6.490278], [1.133919, 5.836731, 17.493584], [3.374334, 7.130143, 18.734881], [5.614016, 8.422523, 19.472244], [1.131612, 5.834822, 20.384817], [3.374706, 7.129928, 21.343734], [5.611178, 8.421115, 22.24021], [7.859869, 4.540419, 0.466214], [10.096791, 5.844837, 1.366487], [12.351418, 7.12185, 2.312018], [7.865414, 4.537217, 3.251956], [10.096522, 5.896588, 3.967485], [12.360711, 7.116485, 5.22381], [3.374811, 7.129868, 16.246295], [10.096802, 8.423553, 15.489163], [10.096753, 5.837961, 14.586135], [3.375629, 7.129396, 13.633507], [10.096176, 8.423915, 12.740033], [10.096195, 5.83932, 11.83693], [3.378, 7.128026, 10.892478], [7.859728, 4.5405, 9.983539], [10.096548, 5.846487, 9.095503], [3.387795, 7.122371, 8.149108], [7.865504, 4.537165, 7.218461], [10.096425, 5.896255, 6.490278]]}}, {"cell": "Σ3(111) tilt boundary with one Mg", "site": "in place of one W, 0.3 Å from site 2, 13 neighbours at 2.73–3.32 Å and the next at 3.73", "energy_from_the_grain_eV": -0.358, "k_mesh": [5, 5, 2], "energy_eV": -989646.2546005622, "stress_GPa": [[2.748, 0.0037, 0.0046], [0.0037, 2.7523, -0.0027], [0.0046, -0.0027, 0.7213]], "total_site_moment_bohr_magnetons": 0.0, "start_made_by": "relaxation in the learned potential PET-OMat", "start_angstrom": {"symbols": ["W", "W", "W", "W", "W", "W", "W", "W", "W", "W", "W", "W", "W", "W", "W", "W", "W", "W", "W", "W", "W", "W", "W", "W", "W", "W", "W", "W", "W", "W", "W", "W", "W", "W", "W", "W", "W", "W", "W", "W", "W", "W", "W", "W", "W", "W", "W", "W", "W", "W", "W", "W", "W", "W", "W", "W", "W", "W", "W", "W", "W", "W", "W", "W", "W", "W", "W", "W", "W", "W", "Mg", "W", "W", "W", "W", "W", "W", "W", "W", "W", "W", "W", "W", "W", "W", "W", "W", "W", "W", "W", "W", "W", "W", "W", "W", "W"], "cell": [[8.96272, 0.0, 0.0], [4.48136, 7.761943, 0.0], [-2.24068, 1.293657, 22.683283]], "positions": [[3.374729, 1.955285, 17.494147], [5.614206, 3.250095, 18.737206], [7.854297, 4.543634, 19.480734], [3.373226, 1.956155, 20.396936], [5.613583, 3.250106, 21.344502], [7.854345, 4.543606, 22.256098], [1.132363, 0.664575, 0.474687], [3.373233, 1.95615, 1.38328], [5.613656, 3.252544, 2.329535], [1.132276, 0.666345, 3.249718], [3.390117, 1.946401, 3.988481], [5.615929, 3.270542, 5.247776], [5.615724, 3.248695, 16.244859], [3.37572, 4.542658, 15.485518], [3.378143, 1.953314, 14.582897], [5.616321, 3.246977, 13.629093], [3.373464, 4.540591, 12.734957], [3.373595, 1.955941, 11.835771], [5.61645, 3.250664, 10.880779], [1.135197, 0.65986, 9.992035], [3.39834, 1.941653, 9.079516], [5.616329, 3.257728, 8.124418], [1.134891, 0.667266, 7.249645], [3.304171, 1.996023, 6.471038], [5.615495, 5.836208, 17.494446], [7.854489, 7.13038, 18.737206], [10.095191, 8.424482, 19.479482], [5.613781, 5.837197, 20.398516], [7.85417, 7.130914, 21.344502], [10.095652, 8.424217, 22.254585], [3.371335, 4.542588, 0.474687], [5.613451, 5.837388, 1.384631], [7.852094, 7.129633, 2.329535], [3.369759, 4.541777, 3.249718], [5.613729, 5.837228, 3.990116], [7.837644, 7.118665, 5.247776], [7.856462, 7.129766, 16.244859], [5.615855, 8.422685, 15.485518], [5.616329, 5.835727, 14.581656], [7.858249, 7.130108, 13.629093], [5.616517, 8.425672, 12.734957], [5.616682, 5.835522, 11.833123], [7.855119, 7.128153, 10.880779], [3.376835, 4.54249, 9.992035], [5.616707, 5.835508, 9.08482], [7.848942, 7.124726, 8.124418], [3.370267, 4.539052, 7.249645], [5.615212, 5.836372, 6.472713], [-1.106538, 1.955316, 17.494337], [1.132314, 3.249944, 18.737316], [3.372969, 4.543868, 19.479519], [-1.108299, 1.956061, 20.398451], [1.131973, 3.250142, 21.344306], [3.372993, 4.544251, 22.254552], [5.613627, 0.662658, 0.469675], [7.853839, 1.956114, 1.383041], [10.095127, 3.249891, 2.345863], [5.613463, 0.662753, 3.241362], [7.838529, 1.94666, 3.987678], [10.097098, 3.248754, 5.2509], [1.134419, 3.248729, 16.244676], [7.856023, 4.542639, 15.485633], [7.854622, 1.953416, 14.582838], [1.134931, 3.248435, 13.635772], [7.859552, 4.540601, 12.734892], [7.859599, 1.955835, 11.835573], [1.135169, 3.248296, 10.877299], [5.61636, 0.66108, 9.991208], [7.833885, 1.941401, 9.079185], [1.135075, 3.248352, 8.176278], [5.616939, 0.660744, 6.873108], [7.92893, 1.996694, 6.469934], [1.134069, 5.836162, 17.494337], [3.373407, 7.130678, 18.737088], [5.61343, 8.424461, 19.479519], [1.132545, 5.837314, 20.398451], [3.372794, 7.131031, 21.345228], [5.61311, 8.42425, 22.254552], [7.855996, 4.542654, 0.474746], [10.094928, 5.837793, 1.383041], [12.337956, 7.129623, 2.329713], [7.857103, 4.542014, 3.249491], [10.095459, 5.855778, 3.987678], [12.355607, 7.119431, 5.248018], [3.375112, 7.129694, 16.24471], [10.097289, 8.423272, 15.488039], [10.097655, 5.838463, 14.582838], [3.374359, 7.130128, 13.628871], [10.097959, 8.422885, 12.719113], [10.098049, 5.832943, 11.835573], [3.377971, 7.128043, 10.880642], [7.856165, 4.542556, 9.992188], [10.097691, 5.862429, 9.079185], [3.383903, 7.124618, 8.124806], [7.861519, 4.539465, 7.249618], [10.097329, 5.752471, 6.469934]]}, "relaxed_by_dft_angstrom": {"symbols": ["W", "W", "W", "W", "W", "W", "W", "W", "W", "W", "W", "W", "W", "W", "W", "W", "W", "W", "W", "W", "W", "W", "W", "W", "W", "W", "W", "W", "W", "W", "W", "W", "W", "W", "W", "W", "W", "W", "W", "W", "W", "W", "W", "W", "W", "W", "W", "W", "W", "W", "W", "W", "W", "W", "W", "W", "W", "W", "W", "W", "W", "W", "W", "W", "W", "W", "W", "W", "W", "W", "Mg", "W", "W", "W", "W", "W", "W", "W", "W", "W", "W", "W", "W", "W", "W", "W", "W", "W", "W", "W", "W", "W", "W", "W", "W", "W"], "cell": [[8.96272, 0.0, 0.0], [4.48136, 7.761943, 0.0], [-2.24068, 1.293657, 22.683283]], "positions": [[3.373061, 1.956249, 17.487798], [5.615143, 3.249729, 18.735583], [7.854834, 4.543325, 19.478881], [3.373217, 1.956159, 20.391125], [5.613462, 3.249647, 21.343217], [7.854722, 4.54339, 22.250215], [1.133037, 0.666179, 0.473329], [3.370899, 1.957498, 1.378976], [5.614234, 3.254915, 2.3233], [1.132829, 0.66339, 3.245964], [3.394145, 1.944076, 3.979406], [5.615111, 3.262223, 5.246587], [5.615758, 3.251663, 16.246321], [3.37507, 4.54221, 15.487335], [3.37967, 1.952433, 14.586692], [5.615981, 3.248065, 13.631442], [3.373695, 4.541247, 12.739756], [3.373009, 1.956279, 11.834289], [5.616068, 3.251158, 10.888803], [1.134684, 0.662842, 9.992074], [3.403407, 1.938729, 9.076439], [5.61603, 3.266762, 8.126794], [1.134629, 0.659413, 7.260323], [3.295403, 2.001085, 6.461168], [5.615159, 5.836402, 17.490541], [7.855275, 7.129752, 18.735583], [10.095739, 8.424166, 19.475363], [5.613524, 5.837346, 20.391306], [7.854505, 7.131249, 21.343217], [10.095727, 8.424173, 22.249458], [3.370282, 4.541201, 0.473329], [5.614084, 5.837023, 1.373726], [7.85033, 7.127946, 2.3233], [3.372594, 4.542776, 3.245964], [5.614276, 5.836911, 3.976664], [7.844439, 7.123533, 5.246587], [7.853908, 7.128252, 16.246321], [5.615918, 8.423471, 15.487335], [5.616051, 5.835887, 14.584668], [7.857136, 7.129858, 13.631442], [5.616064, 8.425144, 12.739756], [5.616202, 5.835799, 11.83405], [7.8545, 7.128237, 10.888803], [3.373996, 4.541444, 9.992074], [5.615972, 5.835933, 9.099111], [7.840968, 7.120468, 8.126794], [3.376938, 4.543206, 7.260323], [5.616087, 5.835866, 6.457704], [-1.105981, 1.956633, 17.487082], [1.1314, 3.250472, 18.733366], [3.373205, 4.543655, 19.473951], [-1.107934, 1.955484, 20.392664], [1.133294, 3.249379, 21.341217], [3.373441, 4.543765, 22.249315], [5.613842, 0.662534, 0.47316], [7.857506, 1.957443, 1.379171], [10.095399, 3.249734, 2.35232], [5.614208, 0.662322, 3.228184], [7.83442, 1.944146, 3.979835], [10.096456, 3.249124, 5.269168], [1.134949, 3.248423, 16.242893], [7.85704, 4.542051, 15.487733], [7.852631, 1.952452, 14.587167], [1.134721, 3.248555, 13.636022], [7.858488, 4.541215, 12.739785], [7.859212, 1.956367, 11.834387], [1.134737, 3.248546, 10.88323], [5.616175, 0.661187, 9.994621], [7.828943, 1.938851, 9.076969], [1.13478, 3.248521, 8.180794], [5.615724, 0.661447, 6.960934], [7.936239, 2.000934, 6.461596], [1.133207, 5.835021, 17.487082], [3.372713, 7.131078, 18.734681], [5.613733, 8.424364, 19.473951], [1.133226, 5.837287, 20.392664], [3.373531, 7.130606, 21.34401], [5.613756, 8.424105, 22.249315], [7.857864, 4.541576, 0.473283], [10.095609, 5.833952, 1.379171], [12.340576, 7.128109, 2.322766], [7.855796, 4.542769, 3.245832], [10.095582, 5.860594, 3.979835], [12.348466, 7.123554, 5.246454], [3.378208, 7.127906, 16.246009], [10.097524, 8.423136, 15.497663], [10.097494, 5.840669, 14.587167], [3.374863, 7.129838, 13.630918], [10.097495, 8.423153, 12.726977], [10.097394, 5.833013, 11.834387], [3.377626, 7.128242, 10.888697], [7.858147, 4.541412, 9.992039], [10.09743, 5.867984, 9.076969], [3.390981, 7.120532, 8.126559], [7.855074, 4.543186, 7.26039], [10.097312, 5.744022, 6.461596]]}}, {"cell": "Σ3(111) tilt boundary with one Mg", "site": "in place of one W, 0.1 Å from site 1, with like sites only 2.49 Å apart, 11 neighbours at 2.49–2.99 Å and the next at 4.20", "energy_from_the_grain_eV": 0.201, "k_mesh": [5, 5, 2], "energy_eV": -989645.6961116766, "stress_GPa": [[3.2097, 0.0047, 0.001], [0.0047, 3.2151, -0.0006], [0.001, -0.0006, 0.7586]], "total_site_moment_bohr_magnetons": 0.0, "start_made_by": "relaxation in the learned potential PET-OMat", "start_angstrom": {"symbols": ["W", "Mg", "W", "W", "W", "W", "W", "W", "W", "W", "W", "W", "W", "W", "W", "W", "W", "W", "W", "W", "W", "W", "W", "W", "W", "W", "W", "W", "W", "W", "W", "W", "W", "W", "W", "W", "W", "W", "W", "W", "W", "W", "W", "W", "W", "W", "W", "W", "W", "W", "W", "W", "W", "W", "W", "W", "W", "W", "W", "W", "W", "W", "W", "W", "W", "W", "W", "W", "W", "W", "W", "W", "W", "W", "W", "W", "W", "W", "W", "W", "W", "W", "W", "W", "W", "W", "W", "W", "W", "W", "W", "W", "W", "W", "W", "W"], "cell": [[8.96272, 0.0, 0.0], [4.48136, 7.761943, 0.0], [-2.24068, 1.293657, 22.683283]], "positions": [[3.342071, 1.936281, 17.450195], [5.616016, 3.248592, 18.801735], [7.892892, 4.564738, 19.481235], [3.40222, 1.971878, 20.365426], [5.614606, 3.249407, 21.381073], [7.860006, 4.545239, 22.243853], [1.137918, 0.659395, 0.468981], [3.374315, 1.951398, 1.37284], [5.614729, 3.249335, 2.320285], [1.132036, 0.662792, 3.237672], [3.374699, 1.955897, 3.98236], [5.615143, 3.249097, 5.224618], [5.615178, 3.249077, 16.298799], [3.387024, 4.535502, 15.506381], [3.375024, 1.956034, 14.578766], [5.615021, 3.249168, 13.661157], [3.376998, 4.541291, 12.740411], [3.377828, 1.9571, 11.83816], [5.615293, 3.249011, 10.889293], [1.13418, 0.661553, 9.98434], [3.374547, 1.955384, 9.087984], [5.615098, 3.249124, 8.140407], [1.133599, 0.661888, 7.233938], [3.374418, 1.955866, 6.475103], [5.615538, 5.874043, 17.450195], [7.858839, 7.128328, 18.729487], [10.095998, 8.38063, 19.481235], [5.614786, 5.804154, 20.365426], [7.846474, 7.135466, 21.33995], [10.096442, 8.41886, 22.243853], [3.374637, 4.542654, 0.461], [5.61857, 5.838561, 1.37284], [7.856031, 7.129949, 2.32649], [3.374472, 4.542748, 3.237465], [5.614865, 5.835979, 3.98236], [7.85643, 7.129718, 5.224888], [7.852107, 7.132214, 16.241225], [5.615049, 8.42378, 15.468314], [5.614908, 5.835629, 14.578766], [7.857735, 7.128964, 13.632507], [5.61534, 8.423612, 12.730509], [5.615389, 5.832667, 11.83816], [7.856848, 7.129477, 10.88525], [3.374961, 4.542467, 9.986734], [5.615232, 5.836366, 9.087984], [7.855861, 7.130047, 8.137535], [3.374095, 4.542966, 7.234646], [5.614751, 5.836237, 6.475103], [-1.074617, 1.936802, 17.450906], [1.133626, 3.252398, 18.72922], [3.337032, 4.564364, 19.480266], [-1.135243, 1.971806, 20.365312], [1.133658, 3.238613, 21.339908], [3.370514, 4.545033, 22.243996], [5.611213, 0.659319, 0.469211], [7.855725, 1.955497, 1.375421], [10.097268, 3.249372, 2.320398], [5.616773, 0.662855, 3.237723], [7.856227, 1.955206, 3.988584], [10.097676, 3.249102, 5.224546], [1.132999, 3.245404, 16.241297], [7.842838, 4.535645, 15.505398], [7.855113, 1.955849, 14.578894], [1.133786, 3.251294, 13.632609], [7.8537, 4.541342, 12.740213], [7.853093, 1.957017, 11.838377], [1.134156, 3.249926, 10.885299], [5.615205, 0.661897, 9.986699], [7.855879, 1.955407, 9.089702], [1.133796, 3.249232, 8.137682], [5.614496, 0.661963, 7.234793], [7.854895, 1.955976, 6.478814], [1.134047, 5.836259, 17.464617], [3.371526, 7.128554, 18.72922], [5.615092, 8.423755, 19.473715], [1.133662, 5.836481, 20.394014], [3.38348, 7.135419, 21.339908], [5.615075, 8.423765, 22.22922], [7.855992, 4.547389, 0.469211], [10.092873, 5.838507, 1.372776], [12.337327, 7.129269, 2.320398], [7.85571, 4.540806, 3.237723], [10.0975, 5.835836, 3.982343], [12.337765, 7.12905, 5.224546], [3.377269, 7.132594, 16.241297], [10.096167, 8.438526, 15.505398], [10.09676, 5.836263, 14.588086], [3.372563, 7.128968, 13.632609], [10.096665, 8.426272, 12.740213], [10.096895, 5.836185, 11.837884], [3.373932, 7.129331, 10.885299], [7.855755, 4.542643, 9.986699], [10.09661, 5.836349, 9.088361], [3.374353, 7.12999, 8.137682], [7.855342, 4.543223, 7.234793], [10.0959, 5.836759, 6.475019]]}, "relaxed_by_dft_angstrom": {"symbols": ["W", "Mg", "W", "W", "W", "W", "W", "W", "W", "W", "W", "W", "W", "W", "W", "W", "W", "W", "W", "W", "W", "W", "W", "W", "W", "W", "W", "W", "W", "W", "W", "W", "W", "W", "W", "W", "W", "W", "W", "W", "W", "W", "W", "W", "W", "W", "W", "W", "W", "W", "W", "W", "W", "W", "W", "W", "W", "W", "W", "W", "W", "W", "W", "W", "W", "W", "W", "W", "W", "W", "W", "W", "W", "W", "W", "W", "W", "W", "W", "W", "W", "W", "W", "W", "W", "W", "W", "W", "W", "W", "W", "W", "W", "W", "W", "W"], "cell": [[8.96272, 0.0, 0.0], [4.48136, 7.761943, 0.0], [-2.24068, 1.293657, 22.683283]], "positions": [[3.355524, 1.944573, 17.43593], [5.61506, 3.249145, 18.821262], [7.891818, 4.563558, 19.483424], [3.39586, 1.967827, 20.355677], [5.615042, 3.249155, 21.400552], [7.857319, 4.543832, 22.246033], [1.137442, 0.65967, 0.471908], [3.374384, 1.954457, 1.37133], [5.613374, 3.250118, 2.323741], [1.132197, 0.662698, 3.227843], [3.374079, 1.953268, 3.979861], [5.616105, 3.248542, 5.231471], [5.615085, 3.24913, 16.327402], [3.376903, 4.541346, 15.504329], [3.375546, 1.955889, 14.583763], [5.615196, 3.249066, 13.662562], [3.378666, 4.540327, 12.738906], [3.378559, 1.957601, 11.838366], [5.614684, 3.249362, 10.892014], [1.134066, 0.661619, 9.984001], [3.375213, 1.955761, 9.088166], [5.615271, 3.249023, 8.142465], [1.133961, 0.66168, 7.235803], [3.375269, 1.95573, 6.47277], [5.615085, 5.858246, 17.43593], [7.872959, 7.120175, 18.728783], [10.096484, 8.382151, 19.483424], [5.615113, 5.811687, 20.355677], [7.838482, 7.14008, 21.337859], [10.096317, 8.421891, 22.246033], [3.374518, 4.542722, 0.463885], [5.615955, 5.836971, 1.37133], [7.85576, 7.130105, 2.322674], [3.374527, 4.542717, 3.239142], [5.616831, 5.83783, 3.979861], [7.855808, 7.130077, 5.229753], [7.849505, 7.133716, 16.241425], [5.615092, 8.423755, 15.463314], [5.615295, 5.835249, 14.583763], [7.857376, 7.129172, 13.631768], [5.615109, 8.423745, 12.732284], [5.615319, 5.831784, 11.838366], [7.856463, 7.129699, 10.886178], [3.373783, 4.543146, 9.987139], [5.61524, 5.835601, 9.088166], [7.855485, 7.130264, 8.138123], [3.374871, 4.542519, 7.235316], [5.615294, 5.835568, 6.47277], [-1.087946, 1.944498, 17.435865], [1.13363, 3.268972, 18.728814], [3.338394, 4.563578, 19.48347], [-1.128341, 1.967821, 20.355723], [1.13372, 3.22921, 21.337656], [3.372832, 4.543696, 22.24604], [5.611408, 0.659786, 0.472092], [7.855915, 1.955387, 1.37345], [10.098149, 3.25009, 2.323078], [5.616698, 0.662922, 3.228534], [7.856211, 1.955216, 3.988248], [10.095743, 3.248428, 5.229252], [1.134039, 3.241685, 16.241462], [7.853504, 4.541373, 15.504551], [7.85477, 1.956048, 14.584062], [1.133753, 3.250949, 13.631748], [7.851707, 4.540236, 12.738635], [7.85187, 1.957722, 11.838741], [1.134206, 3.250035, 10.886171], [5.614955, 0.660801, 9.987404], [7.855185, 1.955808, 9.092141], [1.133773, 3.248617, 8.139691], [5.615022, 0.66196, 7.23569], [7.855102, 1.955856, 6.478811], [1.133808, 5.836397, 17.485095], [3.357174, 7.120264, 18.728814], [5.61516, 8.423716, 19.436948], [1.133703, 5.836457, 20.412446], [3.391654, 7.140066, 21.337656], [5.615157, 8.423718, 22.222882], [7.855684, 4.546987, 0.472092], [10.09564, 5.83691, 1.371549], [12.337146, 7.128147, 2.323078], [7.855614, 4.540838, 3.228534], [10.09477, 5.837412, 3.979983], [12.337382, 7.131061, 5.229252], [3.38101, 7.133553, 16.241462], [10.09654, 8.426424, 15.504551], [10.096367, 5.83649, 14.574922], [3.372844, 7.129168, 13.631748], [10.096626, 8.428549, 12.738635], [10.096401, 5.83647, 11.838436], [3.373862, 7.129234, 10.886171], [7.856579, 4.543408, 9.987404], [10.096606, 5.836352, 9.089055], [3.374874, 7.130317, 8.139691], [7.855609, 4.54277, 7.23569], [10.09648, 5.836425, 6.473268]]}}, {"cell": "clean Σ5(310) tilt boundary", "k_mesh": [4, 3, 2], "energy_eV": -1122879.6833611936, "stress_GPa": [[5.3505, -0.0, -0.0], [-0.0, 3.3657, -0.0], [-0.0, -0.0, 0.2856]], "total_site_moment_bohr_magnetons": 0.0, "start_made_by": "relaxation in the learned potential PET-OMat", "start_angstrom": {"symbols": ["W", "W", "W", "W", "W", "W", "W", "W", "W", "W", "W", "W", "W", "W", "W", "W", "W", "W", "W", "W", "W", "W", "W", "W", "W", "W", "W", "W", "W", "W", "W", "W", "W", "W", "W", "W", "W", "W", "W", "W", "W", "W", "W", "W", "W", "W", "W", "W", "W", "W", "W", "W", "W", "W", "W", "W", "W", "W", "W", "W", "W", "W", "W", "W", "W", "W", "W", "W", "W", "W", "W", "W", "W", "W", "W", "W", "W", "W", "W", "W", "W", "W", "W", "W", "W", "W", "W", "W", "W", "W", "W", "W", "W", "W", "W", "W", "W", "W", "W", "W", "W", "W", "W", "W", "W", "W", "W", "W"], "cell": [[9.5064, 0.0, 0.0], [0.0, 10.020625, -0.0], [0.0, 0.0, 18.675206]], "positions": [[2.373036, 4.049415, 14.532093], [3.667235, 2.016267, 15.774028], [3.725442, 5.015273, 16.673245], [2.123932, 3.023642, 17.701114], [0.545757, 0.999343, 0.038928], [3.714557, 4.023416, 1.012449], [2.123932, 1.999118, 2.02547], [2.141042, 5.017799, 3.053339], [3.667235, 3.006492, 3.952556], [1.078836, 2.016267, 13.290159], [2.605029, 0.00496, 12.390942], [2.622139, 3.023642, 11.363073], [1.031514, 0.999343, 10.350052], [8.953514, 9.033728, 9.376531], [2.622139, 1.999118, 8.363511], [1.020629, 0.007487, 7.335642], [1.078836, 3.006492, 6.436425], [2.373036, 0.973344, 5.19449], [3.957436, 9.059728, 14.532093], [5.251635, 7.02658, 15.774028], [5.309842, 0.00496, 16.673245], [3.708332, 8.033954, 17.701114], [2.130157, 6.009656, 0.038928], [5.298957, 9.033728, 1.012449], [3.708332, 7.00943, 2.02547], [3.725442, 0.007487, 3.053339], [5.251635, 8.016805, 3.952556], [2.663236, 7.02658, 13.290159], [4.189429, 5.015273, 12.390942], [4.206539, 8.033954, 11.363073], [2.615914, 6.009656, 10.350052], [1.031514, 4.023416, 9.376531], [4.206539, 7.00943, 8.363511], [2.605029, 5.017799, 7.335642], [2.663236, 8.016805, 6.436425], [3.957436, 5.983657, 5.19449], [5.541836, 4.049415, 14.532093], [6.836035, 2.016267, 15.774028], [6.894242, 5.015273, 16.673245], [5.292732, 3.023642, 17.701114], [3.714557, 0.999343, 0.038928], [6.883357, 4.023416, 1.012449], [5.292732, 1.999118, 2.02547], [5.309842, 5.017799, 3.053339], [6.836035, 3.006492, 3.952556], [4.247636, 2.016267, 13.290159], [5.773829, 0.00496, 12.390942], [5.790939, 3.023642, 11.363073], [4.200314, 0.999343, 10.350052], [2.615914, 9.033728, 9.376531], [5.790939, 1.999118, 8.363511], [4.189429, 0.007487, 7.335642], [4.247636, 3.006492, 6.436425], [5.541836, 0.973344, 5.19449], [7.126236, 9.059728, 14.532093], [8.420435, 7.02658, 15.774028], [8.478642, 0.00496, 16.673245], [6.877132, 8.033954, 17.701114], [5.298957, 6.009656, 0.038928], [8.467757, 9.033728, 1.012449], [6.877132, 7.00943, 2.02547], [6.894242, 0.007487, 3.053339], [8.420435, 8.016805, 3.952556], [5.832036, 7.02658, 13.290159], [7.358229, 5.015273, 12.390942], [7.375339, 8.033954, 11.363073], [5.784714, 6.009656, 10.350052], [4.200314, 4.023416, 9.376531], [7.375339, 7.00943, 8.363511], [5.773829, 5.017799, 7.335642], [5.832036, 8.016805, 6.436425], [7.126236, 5.983657, 5.19449], [8.710636, 4.049415, 14.532093], [0.498435, 2.016267, 15.774028], [0.556642, 5.015273, 16.673245], [8.461532, 3.023642, 17.701114], [6.883357, 0.999343, 0.038928], [0.545757, 4.023416, 1.012449], [8.461532, 1.999118, 2.02547], [8.478642, 5.017799, 3.053339], [0.498435, 3.006492, 3.952556], [7.416436, 2.016267, 13.290159], [8.942629, 0.00496, 12.390942], [8.959739, 3.023642, 11.363073], [7.369114, 0.999343, 10.350052], [5.784714, 9.033728, 9.376531], [8.959739, 1.999118, 8.363511], [7.358229, 0.007487, 7.335642], [7.416436, 3.006492, 6.436425], [8.710636, 0.973344, 5.19449], [0.788636, 9.059728, 14.532093], [2.082835, 7.02658, 15.774028], [2.141042, 0.00496, 16.673245], [0.539532, 8.033954, 17.701114], [8.467757, 6.009656, 0.038928], [2.130157, 9.033728, 1.012449], [0.539532, 7.00943, 2.02547], [0.556642, 0.007487, 3.053339], [2.082835, 8.016805, 3.952556], [9.000836, 7.02658, 13.290159], [1.020629, 5.015273, 12.390942], [1.037739, 8.033954, 11.363073], [8.953514, 6.009656, 10.350052], [7.369114, 4.023416, 9.376531], [1.037739, 7.00943, 8.363511], [8.942629, 5.017799, 7.335642], [9.000836, 8.016805, 6.436425], [0.788636, 5.983657, 5.19449]]}, "relaxed_by_dft_angstrom": {"symbols": ["W", "W", "W", "W", "W", "W", "W", "W", "W", "W", "W", "W", "W", "W", "W", "W", "W", "W", "W", "W", "W", "W", "W", "W", "W", "W", "W", "W", "W", "W", "W", "W", "W", "W", "W", "W", "W", "W", "W", "W", "W", "W", "W", "W", "W", "W", "W", "W", "W", "W", "W", "W", "W", "W", "W", "W", "W", "W", "W", "W", "W", "W", "W", "W", "W", "W", "W", "W", "W", "W", "W", "W", "W", "W", "W", "W", "W", "W", "W", "W", "W", "W", "W", "W", "W", "W", "W", "W", "W", "W", "W", "W", "W", "W", "W", "W", "W", "W", "W", "W", "W", "W", "W", "W", "W", "W", "W", "W"], "cell": [[9.5064, 0.0, 0.0], [0.0, 10.020625, 0.0], [0.0, 0.0, 18.675206]], "positions": [[2.373036, 4.037517, 14.532093], [3.594431, 2.003115, 15.765223], [3.662428, 5.007804, 16.67887], [2.076861, 3.022158, 17.704202], [0.490946, 1.002311, 0.036377], [3.659746, 4.020448, 1.015001], [2.076861, 2.000601, 2.022382], [2.078028, 5.025268, 3.047714], [3.594431, 3.019645, 3.961361], [1.15164, 2.003115, 13.298964], [2.668043, -0.002508, 12.385317], [2.66921, 3.022158, 11.359985], [1.086325, 1.002311, 10.352604], [9.008325, 9.030761, 9.37398], [2.66921, 2.000601, 8.366599], [1.083643, 0.014955, 7.341267], [1.15164, 3.019645, 6.42762], [2.373036, 0.985242, 5.19449], [3.957436, 9.047829, 14.532093], [5.178831, 7.013427, 15.765223], [5.246828, -0.002508, 16.67887], [3.661261, 8.032471, 17.704202], [2.075346, 6.012623, 0.036377], [5.244146, 9.030761, 1.015001], [3.661261, 7.010914, 2.022382], [3.662428, 0.014955, 3.047714], [5.178831, 8.029957, 3.961361], [2.73604, 7.013427, 13.298964], [4.252443, 5.007804, 12.385317], [4.25361, 8.032471, 11.359985], [2.670725, 6.012623, 10.352604], [1.086325, 4.020448, 9.37398], [4.25361, 7.010914, 8.366599], [2.668043, 5.025268, 7.341267], [2.73604, 8.029957, 6.42762], [3.957436, 5.995555, 5.19449], [5.541836, 4.037517, 14.532093], [6.763231, 2.003115, 15.765223], [6.831228, 5.007804, 16.67887], [5.245661, 3.022158, 17.704202], [3.659746, 1.002311, 0.036377], [6.828546, 4.020448, 1.015001], [5.245661, 2.000601, 2.022382], [5.246828, 5.025268, 3.047714], [6.763231, 3.019645, 3.961361], [4.32044, 2.003115, 13.298964], [5.836843, -0.002508, 12.385317], [5.83801, 3.022158, 11.359985], [4.255125, 1.002311, 10.352604], [2.670725, 9.030761, 9.37398], [5.83801, 2.000601, 8.366599], [4.252443, 0.014955, 7.341267], [4.32044, 3.019645, 6.42762], [5.541836, 0.985242, 5.19449], [7.126236, 9.047829, 14.532093], [8.347631, 7.013427, 15.765223], [8.415628, -0.002508, 16.67887], [6.830061, 8.032471, 17.704202], [5.244146, 6.012623, 0.036377], [8.412946, 9.030761, 1.015001], [6.830061, 7.010914, 2.022382], [6.831228, 0.014955, 3.047714], [8.347631, 8.029957, 3.961361], [5.90484, 7.013427, 13.298964], [7.421243, 5.007804, 12.385317], [7.42241, 8.032471, 11.359985], [5.839525, 6.012623, 10.352604], [4.255125, 4.020448, 9.37398], [7.42241, 7.010914, 8.366599], [5.836843, 5.025268, 7.341267], [5.90484, 8.029957, 6.42762], [7.126236, 5.995555, 5.19449], [8.710636, 4.037517, 14.532093], [0.425631, 2.003115, 15.765223], [0.493628, 5.007804, 16.67887], [8.414461, 3.022158, 17.704202], [6.828546, 1.002311, 0.036377], [0.490946, 4.020448, 1.015001], [8.414461, 2.000601, 2.022382], [8.415628, 5.025268, 3.047714], [0.425631, 3.019645, 3.961361], [7.48924, 2.003115, 13.298964], [9.005643, -0.002508, 12.385317], [9.00681, 3.022158, 11.359985], [7.423925, 1.002311, 10.352604], [5.839525, 9.030761, 9.37398], [9.00681, 2.000601, 8.366599], [7.421243, 0.014955, 7.341267], [7.48924, 3.019645, 6.42762], [8.710636, 0.985242, 5.19449], [0.788636, 9.047829, 14.532093], [2.010031, 7.013427, 15.765223], [2.078028, -0.002508, 16.67887], [0.492461, 8.032471, 17.704202], [8.412946, 6.012623, 0.036377], [2.075346, 9.030761, 1.015001], [0.492461, 7.010914, 2.022382], [0.493628, 0.014955, 3.047714], [2.010031, 8.029957, 3.961361], [9.07364, 7.013427, 13.298964], [1.083643, 5.007804, 12.385317], [1.08481, 8.032471, 11.359985], [9.008325, 6.012623, 10.352604], [7.423925, 4.020448, 9.37398], [1.08481, 7.010914, 8.366599], [9.005643, 5.025268, 7.341267], [9.07364, 8.029957, 6.42762], [0.788636, 5.995555, 5.19449]]}}, {"cell": "Σ5(310) tilt boundary with one Mg", "site": "in place of one W, 0.0 Å from site 1, with like sites only 2.57 Å apart, 13 neighbours at 2.61–3.46 Å and the next at 4.01", "energy_from_the_grain_eV": -0.229, "k_mesh": [4, 3, 2], "energy_eV": -1114407.7795294456, "stress_GPa": [[5.3076, 0.0605, -0.0085], [0.0605, 3.2466, 0.1009], [-0.0085, 0.1009, 0.1446]], "total_site_moment_bohr_magnetons": 0.0, "start_made_by": "relaxation in the learned potential PET-OMat", "start_angstrom": {"symbols": ["W", "W", "W", "W", "W", "W", "W", "W", "W", "W", "W", "W", "W", "W", "W", "W", "W", "W", "W", "W", "W", "W", "W", "W", "W", "W", "W", "W", "W", "W", "W", "W", "W", "W", "W", "W", "W", "W", "W", "W", "W", "W", "W", "W", "W", "W", "W", "W", "W", "W", "W", "W", "W", "W", "W", "W", "W", "W", "W", "W", "W", "W", "W", "W", "W", "W", "W", "W", "W", "W", "W", "W", "W", "W", "W", "W", "W", "W", "W", "W", "W", "W", "W", "W", "W", "W", "W", "W", "W", "W", "W", "Mg", "W", "W", "W", "W", "W", "W", "W", "W", "W", "W", "W", "W", "W", "W", "W", "W"], "cell": [[9.5064, 0.0, 0.0], [0.0, 10.020625, 0.0], [0.0, 0.0, 18.675206]], "positions": [[2.371386, 3.998584, 14.562712], [3.601586, 1.988658, 15.773959], [3.689097, 4.973288, 16.691082], [2.083167, 3.011654, 17.712433], [0.496151, 1.007597, 0.043864], [3.665566, 4.016535, 1.025113], [2.08029, 2.000926, 2.031419], [2.081119, 5.028891, 3.040721], [3.596619, 3.022178, 3.968251], [1.137764, 2.007169, 13.297537], [2.661427, 0.019378, 12.380317], [2.666855, 3.033865, 11.363002], [1.083559, 1.008888, 10.352965], [9.005135, 9.035277, 9.374985], [2.66806, 2.005627, 8.371006], [1.081298, 0.018279, 7.343809], [1.150078, 3.023375, 6.434456], [2.376102, 0.989941, 5.202095], [3.950252, 9.06341, 14.523338], [5.181443, 7.014681, 15.790369], [5.254183, -0.006509, 16.690178], [3.691084, 8.03995, 17.747919], [2.081947, 6.0248, 0.004662], [5.249907, 9.027148, 1.022225], [3.664276, 7.004966, 2.036806], [3.664408, 0.015309, 3.054638], [5.18141, 8.03074, 3.964786], [2.727802, 7.032509, 13.237982], [4.244326, 5.019992, 12.397411], [4.241306, 8.034637, 11.372388], [2.667317, 6.015919, 10.350676], [1.083985, 4.026162, 9.380612], [4.25266, 7.016419, 8.373964], [2.666511, 5.028426, 7.34539], [2.736586, 8.033129, 6.432578], [3.960634, 5.99824, 5.203264], [5.545215, 4.044548, 14.53932], [6.766793, 2.001231, 15.771336], [6.837096, 5.008766, 16.682956], [5.254739, 3.019757, 17.710987], [3.661294, 1.006708, 0.045296], [6.834593, 4.018638, 1.019353], [5.249591, 1.998249, 2.029365], [5.249417, 5.025022, 3.056593], [6.766865, 3.023225, 3.965522], [4.314296, 2.007767, 13.305442], [5.833661, 0.003535, 12.389498], [5.834166, 3.031037, 11.368086], [4.253214, 1.005939, 10.357], [2.668791, 9.036186, 9.374706], [5.835989, 2.006508, 8.372114], [4.25123, 0.01917, 7.345128], [4.319492, 3.025144, 6.434379], [5.54509, 0.991338, 5.201161], [7.124227, 9.054045, 14.537827], [8.362695, 7.017546, 15.779772], [8.420831, -0.002757, 16.688315], [6.841685, 8.027058, 17.709522], [5.250109, 6.006351, 0.046719], [8.416257, 9.029307, 1.023467], [6.83461, 7.008906, 2.025767], [6.834017, 0.016645, 3.063185], [8.350724, 8.029951, 3.964284], [5.902074, 7.019647, 13.312682], [7.418389, 5.017662, 12.398319], [7.415361, 8.03687, 11.364713], [5.836163, 6.018461, 10.362183], [4.252748, 4.026097, 9.381616], [7.420146, 7.015065, 8.370837], [5.835588, 5.029879, 7.348874], [5.90455, 8.03329, 6.431868], [7.128286, 5.997397, 5.200197], [8.716226, 4.039384, 14.541949], [0.430166, 1.984393, 15.767084], [0.486146, 4.978233, 16.702193], [8.42217, 3.024998, 17.707961], [6.832257, 0.993498, 0.044127], [0.496385, 4.017701, 1.026011], [8.418177, 1.999164, 2.027931], [8.420088, 5.024915, 3.055583], [0.428562, 3.020823, 3.967983], [7.483439, 2.010307, 13.302395], [8.999001, 0.004645, 12.378395], [9.001761, 3.031079, 11.363434], [7.419081, 1.009018, 10.354347], [5.838499, 9.036554, 9.37567], [9.003942, 2.005776, 8.370026], [7.41904, 0.018096, 7.346623], [7.487447, 3.023845, 6.433178], [8.712757, 0.989122, 5.199782], [0.786552, 9.141864, 14.494848], [2.026007, 7.016617, 15.767589], [2.087123, -0.032398, 16.686353], [0.485389, 8.041642, 17.732091], [8.419361, 6.008395, 0.046271], [2.079238, 9.029298, 1.028594], [0.49675, 7.007476, 2.03322], [0.496987, 0.015608, 3.053961], [2.011436, 8.028474, 3.967732], [9.073037, 7.035609, 13.306227], [1.081861, 5.015027, 12.400558], [1.082037, 8.036359, 11.358418], [9.005363, 6.018112, 10.358755], [7.421003, 4.026372, 9.38136], [1.082823, 7.014307, 8.369912], [9.00329, 5.028874, 7.347935], [9.073602, 8.031688, 6.43039], [0.791608, 5.993358, 5.201841]]}, "relaxed_by_dft_angstrom": {"symbols": ["W", "W", "W", "W", "W", "W", "W", "W", "W", "W", "W", "W", "W", "W", "W", "W", "W", "W", "W", "W", "W", "W", "W", "W", "W", "W", "W", "W", "W", "W", "W", "W", "W", "W", "W", "W", "W", "W", "W", "W", "W", "W", "W", "W", "W", "W", "W", "W", "W", "W", "W", "W", "W", "W", "W", "W", "W", "W", "W", "W", "W", "W", "W", "W", "W", "W", "W", "W", "W", "W", "W", "W", "W", "W", "W", "W", "W", "W", "W", "W", "W", "W", "W", "W", "W", "W", "W", "W", "W", "W", "W", "Mg", "W", "W", "W", "W", "W", "W", "W", "W", "W", "W", "W", "W", "W", "W", "W", "W"], "cell": [[9.5064, 0.0, 0.0], [0.0, 10.020625, 0.0], [0.0, 0.0, 18.675206]], "positions": [[2.373683, 4.019705, 14.559282], [3.592786, 1.993929, 15.770882], [3.678776, 4.982809, 16.698445], [2.075061, 3.009746, 17.708995], [0.489675, 1.005255, 0.042966], [3.657471, 4.017134, 1.025551], [2.073471, 2.000393, 2.030565], [2.076285, 5.027947, 3.04035], [3.587756, 3.019946, 3.969614], [1.15064, 2.012261, 13.300067], [2.665367, 0.018784, 12.376429], [2.674506, 3.03411, 11.365247], [1.088811, 1.010686, 10.351843], [9.012319, 9.036358, 9.376259], [2.672889, 2.006361, 8.371376], [1.085165, 0.019561, 7.345156], [1.153639, 3.023774, 6.435756], [2.371031, 0.989191, 5.201826], [3.954916, 9.080451, 14.518041], [5.157165, 7.017212, 15.78355], [5.247782, -0.004862, 16.690801], [3.677652, 8.04168, 17.747381], [2.07103, 6.021972, 0.006319], [5.241788, 9.026708, 1.024901], [3.656657, 7.002329, 2.037589], [3.659747, 0.015634, 3.054378], [5.17234, 8.028435, 3.967012], [2.750554, 7.021948, 13.246266], [4.254983, 5.018383, 12.406876], [4.24946, 8.035034, 11.374797], [2.675138, 6.016606, 10.351042], [1.091397, 4.027429, 9.381229], [4.258963, 7.018266, 8.375658], [2.669325, 5.029172, 7.345192], [2.743122, 8.032848, 6.432808], [3.958005, 5.995414, 5.200219], [5.545142, 4.024342, 14.537324], [6.764473, 1.996823, 15.773124], [6.828077, 5.012829, 16.676806], [5.248649, 3.020403, 17.708577], [3.655251, 1.006223, 0.042136], [6.827753, 4.019042, 1.018105], [5.243219, 1.99824, 2.029415], [5.245078, 5.0221, 3.056675], [6.763605, 3.020952, 3.961928], [4.321231, 2.006151, 13.305561], [5.84179, 0.003114, 12.387904], [5.841938, 3.03108, 11.370065], [4.257807, 1.006249, 10.355976], [2.673579, 9.038099, 9.374981], [5.840996, 2.008016, 8.371883], [4.256398, 0.020659, 7.343968], [4.321624, 3.027617, 6.434971], [5.539413, 0.998838, 5.200564], [7.128267, 9.061345, 14.534977], [8.356503, 7.012461, 15.783223], [8.415925, -0.004763, 16.691972], [6.832047, 8.027337, 17.706134], [5.244304, 6.007331, 0.046706], [8.408535, 9.029405, 1.026626], [6.827245, 7.008473, 2.026587], [6.830459, 0.013713, 3.065553], [8.348731, 8.026074, 3.965216], [5.928693, 7.016431, 13.316005], [7.427572, 5.01329, 12.396333], [7.421253, 8.037759, 11.366448], [5.84405, 6.01933, 10.361853], [4.258784, 4.028712, 9.384094], [7.426404, 7.016969, 8.369232], [5.836691, 5.031423, 7.348227], [5.9131, 8.034968, 6.428687], [7.123768, 5.993956, 5.19888], [8.720368, 4.033033, 14.539884], [0.428142, 1.98161, 15.770927], [0.475074, 4.976815, 16.705355], [8.414752, 3.023396, 17.708727], [6.826541, 0.992757, 0.045733], [0.490676, 4.018073, 1.028571], [8.412667, 1.998297, 2.028554], [8.414823, 5.022846, 3.054954], [0.423634, 3.018152, 3.970858], [7.492709, 2.007734, 13.304836], [9.008067, 0.01, 12.379533], [9.011497, 3.034436, 11.366781], [7.424834, 1.010141, 10.352373], [5.846073, 9.038293, 9.373244], [9.008993, 2.007063, 8.370639], [7.424353, 0.021184, 7.347725], [7.489665, 3.024596, 6.431905], [8.706941, 0.988096, 5.196922], [0.790451, 9.127785, 14.480282], [2.024655, 7.009966, 15.755795], [2.082064, -0.03495, 16.682904], [0.479448, 8.038065, 17.731246], [8.407549, 6.008265, 0.046555], [2.071403, 9.03076, 1.029462], [0.490884, 7.005223, 2.036607], [0.492437, 0.014579, 3.05369], [2.007732, 8.027701, 3.972506], [9.07865, 7.035902, 13.31075], [1.08552, 5.016841, 12.400073], [1.090011, 8.037359, 11.361962], [9.011955, 6.018862, 10.359632], [7.428534, 4.028838, 9.381862], [1.088624, 7.013905, 8.370225], [9.00606, 5.03115, 7.347711], [9.081533, 8.034749, 6.427809], [0.788869, 5.993342, 5.200054]]}}, {"cell": "Σ5(310) tilt boundary with one Mg", "site": "in place of one W, 0.1 Å from site 2, 14 neighbours at 2.71–3.37 Å and the next at 4.19", "energy_from_the_grain_eV": -0.207, "k_mesh": [4, 3, 2], "energy_eV": -1114407.7557784754, "stress_GPa": [[5.0253, 0.0, 0.05], [0.0, 3.1263, 0.0], [0.05, 0.0, -0.0494]], "total_site_moment_bohr_magnetons": 0.0, "start_made_by": "relaxation in the learned potential PET-OMat", "start_angstrom": {"symbols": ["W", "W", "W", "W", "W", "W", "W", "W", "W", "W", "W", "W", "W", "W", "W", "W", "W", "W", "W", "W", "W", "W", "W", "W", "W", "W", "W", "W", "W", "W", "W", "W", "W", "W", "W", "W", "W", "W", "W", "W", "W", "W", "W", "W", "W", "W", "W", "W", "W", "W", "W", "W", "W", "W", "W", "W", "W", "W", "W", "W", "W", "W", "W", "W", "W", "W", "W", "W", "W", "W", "W", "Mg", "W", "W", "W", "W", "W", "W", "W", "W", "W", "W", "W", "W", "W", "W", "W", "W", "W", "W", "W", "W", "W", "W", "W", "W", "W", "W", "W", "W", "W", "W", "W", "W", "W", "W", "W", "W"], "cell": [[9.5064, 0.0, 0.0], [0.0, 10.020625, 0.0], [0.0, 0.0, 18.675206]], "positions": [[2.374177, 4.039884, 14.537868], [3.598459, 2.005068, 15.770314], [3.666635, 5.009315, 16.681598], [2.083, 3.022943, 17.703617], [0.498707, 1.005539, 0.043009], [3.663601, 4.021245, 1.019675], [2.083451, 2.007864, 2.02786], [2.078761, 5.031814, 3.05466], [3.596256, 3.025466, 3.967565], [1.149895, 2.005068, 13.305423], [2.665072, -0.000715, 12.391571], [2.665353, 3.022943, 11.372119], [1.082741, 1.005033, 10.359652], [9.003705, 9.034384, 9.386293], [2.664902, 2.007864, 8.37267], [1.075088, 0.018459, 7.345046], [1.152099, 3.025466, 6.432966], [2.374177, 0.992125, 5.200265], [3.957826, 9.051598, 14.537412], [5.181407, 7.016895, 15.768561], [5.25137, 7e-06, 16.6822], [3.666164, 8.036027, 17.706615], [2.080975, 6.015138, 0.041962], [5.251048, 9.034384, 1.014239], [3.670235, 7.014747, 2.021868], [3.673266, 0.018459, 3.055484], [5.185667, 8.038704, 3.967804], [2.733885, 7.016292, 13.305269], [4.248474, 5.008949, 12.394245], [4.250277, 8.036161, 11.368789], [2.667379, 6.015138, 10.35857], [1.084752, 4.021245, 9.380857], [4.245086, 7.016677, 8.382586], [2.669593, 5.031814, 7.34587], [2.719017, 8.032352, 6.437223], [3.977149, 6.036454, 5.208748], [5.541969, 4.037116, 14.537187], [6.767943, 2.004255, 15.770303], [6.836359, 5.010392, 16.677007], [5.2507, 3.023702, 17.708571], [3.665612, 1.005033, 0.040879], [6.833254, 4.020568, 1.00652], [5.254387, 1.995859, 2.026634], [5.223766, 5.020929, 3.015234], [6.760657, 3.025863, 3.956938], [4.317291, 2.004387, 13.304086], [5.833363, 0.000116, 12.392786], [5.835164, 3.023541, 11.367076], [4.249647, 1.005539, 10.357522], [2.665228, 9.033238, 9.37857], [5.834816, 1.993901, 8.374102], [4.244865, 0.020196, 7.34089], [4.328685, 3.033518, 6.433371], [5.541994, 0.994965, 5.198286], [7.127377, 9.052176, 14.537868], [8.351683, 7.017284, 15.767767], [8.421391, 0.000116, 16.682951], [6.835724, 8.033828, 17.709691], [5.249406, 6.016356, 0.028592], [8.421031, 9.032548, 1.015144], [6.837758, 7.011632, 2.026113], [6.842096, 0.014898, 3.055176], [8.38947, 8.049654, 3.940576], [5.903072, 7.017284, 13.307971], [7.418395, 5.010392, 12.39873], [7.419029, 8.033828, 11.366045], [5.835655, 6.016718, 10.374969], [4.250916, 4.021615, 9.382655], [7.416995, 7.011632, 8.374417], [5.82501, 5.016154, 7.415017], [5.865284, 8.049654, 6.459955], [7.127377, 5.884859, 5.200265], [8.712785, 4.037116, 14.53855], [0.431064, 2.004387, 15.771651], [0.49988, 5.008949, 16.681491], [8.419589, 3.023541, 17.708661], [6.835657, 1.002068, 0.039255], [0.497438, 4.021615, 1.017877], [8.419937, 1.993901, 2.026428], [8.429744, 5.016154, 2.985514], [0.419669, 3.033518, 3.96716], [7.486811, 2.004255, 13.305434], [9.003385, 7e-06, 12.393537], [9.004053, 3.023702, 11.367166], [7.419097, 1.002068, 10.361277], [5.833722, 9.032548, 9.385387], [9.000366, 1.995859, 8.373897], [7.412658, 0.014898, 7.345355], [7.494097, 3.025863, 6.443593], [8.71276, 0.994965, 5.202245], [0.790528, 9.051598, 14.538324], [2.014469, 7.016292, 15.770469], [2.083282, -0.000715, 16.684166], [0.498076, 8.036161, 17.706947], [8.419099, 6.016718, 0.025563], [2.083125, 9.033238, 1.021961], [0.503267, 7.016677, 2.017945], [0.503489, 0.020196, 3.05964], [2.029338, 8.032352, 3.963308], [9.073347, 7.016895, 13.307176], [1.08172, 5.009315, 12.394139], [1.08219, 8.036027, 11.369121], [9.005347, 6.016356, 10.37194], [7.421499, 4.020568, 9.394012], [1.078119, 7.014747, 8.378662], [9.030988, 5.020929, 7.385297], [9.069087, 8.038704, 6.432728], [0.771205, 6.036454, 5.191782]]}, "relaxed_by_dft_angstrom": {"symbols": ["W", "W", "W", "W", "W", "W", "W", "W", "W", "W", "W", "W", "W", "W", "W", "W", "W", "W", "W", "W", "W", "W", "W", "W", "W", "W", "W", "W", "W", "W", "W", "W", "W", "W", "W", "W", "W", "W", "W", "W", "W", "W", "W", "W", "W", "W", "W", "W", "W", "W", "W", "W", "W", "W", "W", "W", "W", "W", "W", "W", "W", "W", "W", "W", "W", "W", "W", "W", "W", "W", "W", "Mg", "W", "W", "W", "W", "W", "W", "W", "W", "W", "W", "W", "W", "W", "W", "W", "W", "W", "W", "W", "W", "W", "W", "W", "W", "W", "W", "W", "W", "W", "W", "W", "W", "W", "W", "W", "W"], "cell": [[9.5064, 0.0, 0.0], [0.0, 10.020625, 0.0], [0.0, 0.0, 18.675206]], "positions": [[2.374177, 4.044291, 14.537868], [3.588664, 2.003295, 15.768481], [3.661585, 5.0064, 16.685673], [2.073402, 3.021809, 17.705397], [0.48947, 1.005078, 0.043002], [3.65621, 4.020742, 1.023778], [2.072651, 2.007912, 2.03111], [2.076147, 5.035752, 3.065357], [3.588431, 3.022796, 3.971526], [1.15969, 2.003295, 13.307256], [2.67395, -0.002652, 12.391398], [2.674952, 3.021809, 11.37034], [1.090889, 1.004689, 10.358495], [9.012549, 9.034227, 9.386823], [2.675703, 2.007912, 8.369421], [1.082156, 0.016281, 7.346333], [1.159923, 3.022796, 6.429005], [2.374177, 0.98812, 5.200265], [3.95693, 9.046837, 14.537823], [5.174678, 7.014409, 15.768678], [5.243349, -0.001531, 16.683167], [3.657905, 8.034077, 17.707186], [2.07236, 6.013192, 0.041586], [5.242205, 9.034227, 1.013708], [3.658121, 7.015322, 2.022459], [3.666198, 0.016281, 3.054198], [5.173601, 8.038397, 3.969237], [2.7392, 7.013271, 13.30462], [4.253925, 5.007862, 12.391778], [4.258972, 8.035558, 11.369646], [2.675994, 6.013192, 10.358945], [1.092144, 4.020742, 9.376753], [4.255271, 7.01289, 8.378054], [2.672207, 5.035752, 7.335174], [2.736757, 8.038295, 6.435814], [3.971718, 6.03359, 5.213128], [5.541909, 4.038542, 14.535525], [6.757319, 2.003933, 15.76901], [6.830733, 5.008715, 16.677913], [5.241898, 3.021882, 17.709259], [3.657465, 1.004689, 0.042036], [6.8272, 4.018915, 1.007349], [5.245105, 1.995713, 2.029058], [5.228519, 5.029519, 3.025395], [6.751145, 3.027747, 3.960932], [4.326563, 2.003723, 13.305029], [5.840897, -0.000863, 12.392516], [5.844222, 3.02355, 11.369783], [4.258884, 1.005078, 10.357529], [2.674107, 9.031262, 9.379361], [5.843487, 1.997929, 8.374333], [4.255216, 0.022724, 7.347389], [4.338635, 3.036561, 6.430498], [5.537469, 0.990648, 5.195352], [7.127377, 9.047227, 14.537868], [8.343141, 7.017535, 15.767573], [8.413857, -0.000863, 16.683221], [6.826882, 8.033409, 17.709825], [5.242257, 6.015896, 0.032569], [8.412667, 9.032439, 1.015103], [6.827072, 7.012373, 2.032856], [6.834991, 0.018994, 3.059221], [8.378995, 8.057027, 3.943622], [5.911613, 7.017535, 13.308163], [7.42402, 5.008715, 12.397824], [7.427872, 8.033409, 11.365912], [5.846518, 6.017646, 10.373462], [4.257377, 4.021469, 9.381154], [7.427681, 7.012373, 8.367674], [5.833486, 5.016138, 7.411304], [5.875759, 8.057027, 6.456909], [7.127377, 5.906153, 5.200265], [8.712845, 4.038542, 14.540212], [0.42179, 2.003723, 15.770708], [0.494428, 5.007862, 16.683959], [8.410532, 3.02355, 17.705954], [6.825893, 1.001418, 0.04068], [0.490977, 4.021469, 1.019377], [8.411267, 1.997929, 2.026198], [8.421268, 5.016138, 2.989227], [0.409719, 3.036561, 3.970033], [7.497434, 2.003933, 13.306727], [9.011404, -0.001531, 12.39257], [9.012856, 3.021882, 11.366477], [7.428861, 1.001418, 10.359851], [5.842087, 9.032439, 9.385428], [9.009649, 1.995713, 8.371473], [7.419763, 0.018994, 7.34131], [7.503609, 3.027747, 6.439599], [8.717285, 0.990648, 5.205179], [0.791423, 9.046837, 14.537913], [2.009154, 7.013271, 15.771117], [2.074403, -0.002652, 16.684339], [0.489382, 8.035558, 17.706091], [8.408236, 6.017646, 0.027069], [2.074246, 9.031262, 1.02117], [0.493083, 7.01289, 2.022476], [0.493138, 0.022724, 3.053142], [2.011597, 8.038295, 3.964717], [9.080076, 7.014409, 13.307059], [1.086769, 5.0064, 12.390064], [1.090449, 8.034077, 11.368551], [9.012496, 6.015896, 10.367961], [7.427554, 4.018915, 9.393182], [1.090232, 7.015322, 8.378072], [9.026235, 5.029519, 7.375136], [9.081153, 8.038397, 6.431294], [0.776635, 6.03359, 5.187403]]}}, {"cell": "Σ5(310) tilt boundary with one Mg", "site": "in place of one W, 0.0 Å from site 3, 13 neighbours at 2.74–3.19 Å and the next at 4.05", "energy_from_the_grain_eV": 0.063, "k_mesh": [4, 3, 2], "energy_eV": -1114407.4873956058, "stress_GPa": [[5.1347, -0.0347, -0.0702], [-0.0347, 3.1765, -0.0159], [-0.0702, -0.0159, 0.1066]], "total_site_moment_bohr_magnetons": 0.0, "start_made_by": "relaxation in the learned potential PET-OMat", "start_angstrom": {"symbols": ["W", "W", "W", "W", "W", "W", "W", "W", "W", "W", "W", "W", "W", "W", "W", "W", "W", "W", "W", "W", "W", "W", "W", "W", "W", "W", "W", "W", "W", "W", "W", "W", "W", "W", "W", "W", "W", "W", "W", "W", "W", "W", "W", "W", "W", "W", "W", "W", "W", "W", "W", "W", "W", "W", "W", "W", "W", "W", "W", "W", "W", "Mg", "W", "W", "W", "W", "W", "W", "W", "W", "W", "W", "W", "W", "W", "W", "W", "W", "W", "W", "W", "W", "W", "W", "W", "W", "W", "W", "W", "W", "W", "W", "W", "W", "W", "W", "W", "W", "W", "W", "W", "W", "W", "W", "W", "W", "W", "W"], "cell": [[9.5064, 0.0, 0.0], [0.0, 10.020625, 0.0], [0.0, 0.0, 18.675206]], "positions": [[2.373657, 4.042617, 14.537528], [3.593679, 2.007796, 15.767584], [3.662123, 5.012368, 16.683807], [2.076441, 3.023303, 17.709253], [0.49153, 1.004128, 0.036425], [3.658048, 4.020096, 1.018606], [2.078155, 1.998887, 2.026164], [2.077441, 5.024169, 3.049425], [3.591854, 3.016187, 3.966018], [1.154101, 2.006089, 13.303313], [2.670513, 0.001218, 12.391357], [2.672465, 3.025954, 11.366761], [1.088782, 1.006094, 10.359813], [9.011981, 9.03531, 9.377858], [2.671895, 2.005131, 8.376985], [1.090975, 0.020513, 7.351127], [1.163497, 3.026669, 6.428994], [2.377769, 0.97706, 5.200235], [3.958203, 9.048996, 14.539342], [5.179499, 7.017929, 15.770411], [5.246574, 0.002793, 16.678193], [3.660611, 8.03615, 17.711637], [2.07351, 6.019795, 0.036838], [5.221967, 9.019907, 1.001004], [3.655307, 7.006363, 2.023912], [3.678462, 0.012461, 3.048003], [5.109607, 7.98883, 3.982746], [2.737386, 7.015803, 13.302594], [4.25498, 5.011566, 12.390836], [4.257715, 8.036078, 11.365203], [2.675028, 6.016951, 10.359487], [1.09032, 4.024541, 9.380671], [4.259112, 7.016207, 8.370149], [2.669155, 5.03059, 7.358186], [2.744738, 8.031484, 6.4261], [3.956875, 5.977492, 5.206297], [5.543251, 4.041605, 14.536406], [6.764547, 2.004688, 15.77519], [6.830962, 5.010972, 16.681152], [5.245231, 3.026545, 17.700239], [3.656535, 1.004449, 0.036245], [6.825895, 4.034297, 1.018275], [5.22666, 2.026302, 2.008947], [5.250789, 5.018377, 3.056414], [6.765716, 2.986285, 3.951772], [4.323003, 2.005439, 13.304019], [5.839847, 0.001212, 12.390296], [5.842078, 3.025974, 11.367301], [4.259424, 1.005098, 10.360166], [2.673171, 9.032103, 9.382636], [5.84398, 2.004222, 8.377282], [4.25535, 0.02069, 7.354573], [4.328119, 3.01498, 6.431849], [5.501561, 0.997202, 5.270063], [7.126917, 9.051099, 14.537362], [8.347359, 7.017931, 15.770257], [8.414085, 0.002754, 16.677149], [6.828354, 8.035766, 17.70674], [5.245341, 6.008902, 0.039989], [8.427126, 9.019051, 0.998332], [6.821702, 7.042098, 2.043803], [6.83566, 0.049527, 3.078281], [8.364699, 7.987991, 3.987867], [5.906467, 7.016372, 13.303776], [7.422939, 5.012734, 12.390565], [7.425878, 8.036561, 11.364958], [5.843793, 6.01657, 10.358459], [4.260058, 4.024145, 9.381616], [7.428587, 7.01572, 8.370277], [5.840849, 5.029031, 7.350288], [5.920576, 8.032765, 6.421841], [7.129593, 5.988136, 5.194547], [8.711355, 4.04328, 14.536287], [0.424973, 2.008719, 15.767265], [0.493377, 5.012363, 16.684411], [8.41305, 3.02716, 17.698029], [6.827757, 0.997149, 0.06597], [0.487089, 4.018756, 1.017774], [8.437006, 2.034636, 2.000668], [8.412718, 5.026524, 3.054719], [0.429088, 3.0196, 3.959012], [7.491491, 2.006064, 13.304828], [9.007617, 0.00178, 12.390542], [9.009476, 3.026187, 11.366956], [7.428208, 1.005657, 10.355733], [5.844061, 9.032497, 9.378172], [9.010458, 2.008017, 8.37325], [7.429067, 0.020391, 7.338496], [7.492499, 3.030255, 6.434838], [8.766159, 1.032521, 5.251495], [0.788429, 9.051189, 14.538907], [2.009238, 7.015764, 15.762989], [2.077206, -0.000747, 16.684825], [0.49102, 8.035458, 17.710352], [8.408928, 6.010123, 0.040247], [2.069884, 9.033265, 1.020591], [0.487515, 7.00558, 2.027108], [0.460811, 0.01008, 3.055877], [2.00285, 8.034952, 3.960953], [9.075084, 7.01686, 13.303934], [1.08537, 5.012364, 12.390515], [1.087398, 8.036661, 11.364864], [9.011799, 6.016866, 10.358418], [7.428103, 4.024302, 9.381409], [1.091013, 7.015513, 8.370895], [9.010522, 5.029015, 7.349675], [9.085384, 8.029397, 6.427391], [0.797836, 5.989164, 5.198808]]}, "relaxed_by_dft_angstrom": {"symbols": ["W", "W", "W", "W", "W", "W", "W", "W", "W", "W", "W", "W", "W", "W", "W", "W", "W", "W", "W", "W", "W", "W", "W", "W", "W", "W", "W", "W", "W", "W", "W", "W", "W", "W", "W", "W", "W", "W", "W", "W", "W", "W", "W", "W", "W", "W", "W", "W", "W", "W", "W", "W", "W", "W", "W", "W", "W", "W", "W", "W", "W", "Mg", "W", "W", "W", "W", "W", "W", "W", "W", "W", "W", "W", "W", "W", "W", "W", "W", "W", "W", "W", "W", "W", "W", "W", "W", "W", "W", "W", "W", "W", "W", "W", "W", "W", "W", "W", "W", "W", "W", "W", "W", "W", "W", "W", "W", "W", "W"], "cell": [[9.5064, 0.0, 0.0], [0.0, 10.020625, 0.0], [0.0, 0.0, 18.675206]], "positions": [[2.371745, 4.044731, 14.536661], [3.593599, 2.007753, 15.768306], [3.66171, 5.012497, 16.683397], [2.074316, 3.026996, 17.707946], [0.491528, 1.007177, 0.035244], [3.654539, 4.025199, 1.016927], [2.074935, 2.000354, 2.027578], [2.074485, 5.023961, 3.050734], [3.583075, 3.01437, 3.970157], [1.157227, 2.006286, 13.30382], [2.671717, -4.6e-05, 12.391579], [2.673215, 3.024817, 11.367303], [1.089716, 1.006704, 10.360081], [9.01146, 9.036288, 9.375665], [2.67479, 2.007368, 8.375887], [1.08863, 0.022102, 7.354861], [1.172276, 3.023457, 6.429604], [2.373227, 0.975859, 5.199884], [3.955366, 9.042975, 14.537721], [5.178183, 7.015093, 15.773013], [5.244982, 0.004607, 16.6738], [3.653581, 8.035665, 17.706721], [2.074742, 6.022129, 0.036542], [5.218814, 9.023321, 0.995566], [3.65675, 7.006744, 2.031291], [3.685834, 0.015858, 3.051329], [5.131507, 7.997938, 3.983083], [2.739434, 7.014559, 13.304335], [4.257003, 5.009071, 12.390669], [4.258177, 8.035288, 11.364382], [2.673938, 6.015332, 10.360333], [1.091666, 4.024138, 9.37996], [4.257791, 7.012899, 8.372687], [2.673624, 5.028646, 7.352575], [2.738933, 8.031086, 6.428173], [3.957087, 5.992107, 5.210808], [5.542126, 4.038624, 14.536093], [6.763422, 2.00184, 15.776695], [6.830203, 5.011094, 16.681245], [5.244837, 3.026461, 17.698173], [3.653531, 1.007464, 0.034971], [6.824954, 4.035893, 1.018462], [5.218064, 2.031743, 2.007111], [5.249233, 5.019155, 3.060882], [6.768402, 2.986909, 3.949966], [4.324444, 2.004435, 13.305242], [5.841157, -0.001111, 12.389151], [5.843098, 3.024062, 11.368162], [4.259977, 1.004244, 10.359275], [2.67474, 9.032754, 9.38269], [5.846856, 2.002423, 8.376657], [4.251127, 0.017944, 7.352751], [4.337595, 3.010686, 6.429275], [5.504715, 0.978189, 5.268646], [7.125354, 9.049788, 14.534733], [8.343164, 7.018628, 15.770047], [8.412482, 0.004085, 16.67445], [6.825999, 8.036158, 17.705032], [5.243744, 6.011049, 0.042681], [8.433438, 9.020858, 0.998003], [6.819295, 7.045501, 2.039095], [6.843543, 0.047221, 3.06157], [8.368619, 7.993082, 3.992116], [5.906915, 7.016957, 13.306157], [7.42483, 5.011751, 12.391742], [7.426486, 8.035569, 11.364877], [5.843566, 6.015811, 10.359133], [4.261245, 4.021311, 9.379745], [7.430697, 7.01361, 8.372933], [5.841545, 5.028864, 7.352341], [5.910664, 8.020131, 6.428664], [7.135343, 5.984334, 5.20066], [8.708601, 4.044353, 14.53671], [0.422529, 2.009033, 15.767965], [0.491879, 5.014102, 16.68532], [8.410278, 3.027827, 17.69541], [6.827752, 0.998491, 0.064852], [0.486489, 4.021211, 1.016676], [8.43046, 2.039693, 1.998989], [8.408986, 5.031964, 3.054285], [0.420829, 3.023988, 3.965032], [7.494454, 2.006194, 13.304239], [9.00912, 0.000827, 12.388936], [9.009915, 3.02517, 11.367575], [7.428651, 1.005331, 10.354477], [5.84593, 9.032089, 9.375147], [9.010912, 2.008245, 8.372049], [7.422134, 0.016225, 7.3291], [7.491223, 3.035645, 6.432735], [8.773823, 1.019533, 5.257416], [0.786098, 9.051826, 14.53688], [2.004655, 7.0158, 15.761715], [2.076737, 0.002137, 16.685561], [0.490814, 8.036726, 17.707738], [8.407523, 6.010519, 0.040225], [2.072783, 9.037225, 1.023869], [0.490987, 7.005032, 2.029311], [0.463318, 0.011513, 3.058025], [2.004094, 8.028873, 3.960965], [9.078065, 7.018394, 13.306252], [1.085984, 5.010339, 12.390476], [1.087385, 8.035946, 11.364632], [9.011745, 6.016475, 10.358958], [7.42993, 4.023476, 9.381386], [1.092419, 7.012026, 8.373115], [9.011696, 5.029371, 7.348672], [9.086748, 8.030052, 6.431943], [0.793931, 5.995986, 5.203318]]}}, {"cell": "clean Σ5(210) tilt boundary", "k_mesh": [4, 5, 2], "energy_eV": -873348.3189772194, "stress_GPa": [[3.3706, -0.0, -0.0], [-0.0, 5.5311, -0.2072], [-0.0, -0.2072, -0.4242]], "total_site_moment_bohr_magnetons": 0.0, "start_made_by": "relaxation in the learned potential PET-OMat", "start_angstrom": {"symbols": ["W", "W", "W", "W", "W", "W", "W", "W", "W", "W", "W", "W", "W", "W", "W", "W", "W", "W", "W", "W", "W", "W", "W", "W", "W", "W", "W", "W", "W", "W", "W", "W", "W", "W", "W", "W", "W", "W", "W", "W", "W", "W", "W", "W", "W", "W", "W", "W", "W", "W", "W", "W", "W", "W", "W", "W", "W", "W", "W", "W", "W", "W", "W", "W", "W", "W", "W", "W", "W", "W", "W", "W", "W", "W", "W", "W", "W", "W", "W", "W", "W", "W", "W", "W"], "cell": [[9.5064, 0.0, 0.0], [0.0, 7.085652, -0.0], [0.0, 3.306638, 20.520443]], "positions": [[3.970209, 3.600212, 15.519647], [0.779628, 8.123897, 16.835357], [2.358479, 5.814654, 17.08991], [0.761426, 3.705088, 18.057112], [2.355851, 8.637612, 18.879548], [0.770476, 6.485884, 19.421484], [2.352271, 4.395196, 20.117152], [0.767871, 5.997324, 0.43363], [2.354876, 3.906635, 1.129298], [0.771451, 1.754907, 1.671234], [2.345826, 6.687431, 2.49367], [0.774079, 4.577866, 3.460872], [2.364028, 2.268622, 3.715425], [8.723409, 6.792307, 5.031135], [2.373225, 8.440734, 14.781387], [0.788469, 6.260238, 14.281491], [2.377151, 4.167662, 13.43645], [0.790632, 9.103131, 12.713477], [2.374877, 6.957608, 12.073892], [0.790309, 4.85036, 11.343354], [2.374733, 2.725587, 10.60598], [0.790333, 7.666932, 9.944802], [2.374709, 5.542159, 9.207428], [0.790477, 3.434911, 8.47689], [2.375032, 1.289388, 7.837305], [0.792751, 6.224857, 7.114332], [2.372869, 4.132281, 6.269291], [0.788825, 1.951785, 5.769395], [7.139009, 3.600212, 15.519647], [3.948428, 8.123897, 16.835357], [5.527279, 5.814654, 17.08991], [3.930226, 3.705088, 18.057112], [5.524651, 8.637612, 18.879548], [3.939276, 6.485884, 19.421484], [5.521071, 4.395196, 20.117152], [3.936671, 5.997324, 0.43363], [5.523676, 3.906635, 1.129298], [3.940251, 1.754907, 1.671234], [5.514626, 6.687431, 2.49367], [3.942879, 4.577866, 3.460872], [5.532828, 2.268622, 3.715425], [2.385809, 6.792307, 5.031135], [5.542025, 8.440734, 14.781387], [3.957269, 6.260238, 14.281491], [5.545951, 4.167662, 13.43645], [3.959432, 9.103131, 12.713477], [5.543677, 6.957608, 12.073892], [3.959109, 4.85036, 11.343354], [5.543533, 2.725587, 10.60598], [3.959133, 7.666932, 9.944802], [5.543509, 5.542159, 9.207428], [3.959277, 3.434911, 8.47689], [5.543832, 1.289388, 7.837305], [3.961551, 6.224857, 7.114332], [5.541669, 4.132281, 6.269291], [3.957625, 1.951785, 5.769395], [0.801409, 3.600212, 15.519647], [7.117228, 8.123897, 16.835357], [8.696079, 5.814654, 17.08991], [7.099026, 3.705088, 18.057112], [8.693451, 8.637612, 18.879548], [7.108076, 6.485884, 19.421484], [8.689871, 4.395196, 20.117152], [7.105471, 5.997324, 0.43363], [8.692476, 3.906635, 1.129298], [7.109051, 1.754907, 1.671234], [8.683426, 6.687431, 2.49367], [7.111679, 4.577866, 3.460872], [8.701628, 2.268622, 3.715425], [5.554609, 6.792307, 5.031135], [8.710825, 8.440734, 14.781387], [7.126069, 6.260238, 14.281491], [8.714751, 4.167662, 13.43645], [7.128232, 9.103131, 12.713477], [8.712477, 6.957608, 12.073892], [7.127909, 4.85036, 11.343354], [8.712333, 2.725587, 10.60598], [7.127933, 7.666932, 9.944802], [8.712309, 5.542159, 9.207428], [7.128077, 3.434911, 8.47689], [8.712632, 1.289388, 7.837305], [7.130351, 6.224857, 7.114332], [8.710469, 4.132281, 6.269291], [7.126425, 1.951785, 5.769395]]}, "relaxed_by_dft_angstrom": {"symbols": ["W", "W", "W", "W", "W", "W", "W", "W", "W", "W", "W", "W", "W", "W", "W", "W", "W", "W", "W", "W", "W", "W", "W", "W", "W", "W", "W", "W", "W", "W", "W", "W", "W", "W", "W", "W", "W", "W", "W", "W", "W", "W", "W", "W", "W", "W", "W", "W", "W", "W", "W", "W", "W", "W", "W", "W", "W", "W", "W", "W", "W", "W", "W", "W", "W", "W", "W", "W", "W", "W", "W", "W", "W", "W", "W", "W", "W", "W", "W", "W", "W", "W", "W", "W"], "cell": [[9.5064, 0.0, 0.0], [0.0, 7.085652, 0.0], [0.0, 3.306638, 20.520443]], "positions": [[3.996915, 3.588903, 15.539296], [0.775267, 8.171619, 16.817255], [2.34788, 5.810677, 17.122332], [0.736823, 3.701571, 18.064305], [2.341086, 8.6205, 18.886133], [0.757346, 6.487982, 19.422564], [2.335511, 4.38627, 20.125752], [0.751111, 6.006249, 0.42503], [2.341746, 3.904537, 1.128218], [0.756686, 1.772019, 1.664649], [2.321223, 6.690948, 2.486477], [0.76348, 4.581842, 3.42845], [2.359667, 2.2209, 3.733527], [8.750115, 6.803617, 5.011486], [2.380183, 8.383916, 14.762069], [0.794782, 6.221426, 14.262288], [2.389247, 4.145923, 13.441897], [0.799712, 9.100869, 12.711982], [2.382005, 6.95183, 12.055969], [0.797826, 4.84338, 11.342468], [2.383155, 2.723658, 10.603787], [0.798755, 7.668861, 9.946995], [2.382226, 5.549139, 9.208314], [0.797605, 3.440689, 8.494813], [2.384112, 1.29165, 7.8388], [0.804847, 6.246596, 7.108885], [2.379182, 4.171093, 6.288494], [0.795783, 2.008603, 5.788713], [7.165715, 3.588903, 15.539296], [3.944067, 8.171619, 16.817255], [5.51668, 5.810677, 17.122332], [3.905623, 3.701571, 18.064305], [5.509886, 8.6205, 18.886133], [3.926146, 6.487982, 19.422564], [5.504311, 4.38627, 20.125752], [3.919911, 6.006249, 0.42503], [5.510546, 3.904537, 1.128218], [3.925486, 1.772019, 1.664649], [5.490023, 6.690948, 2.486477], [3.93228, 4.581842, 3.42845], [5.528467, 2.2209, 3.733527], [2.412515, 6.803617, 5.011486], [5.548983, 8.383916, 14.762069], [3.963582, 6.221426, 14.262288], [5.558047, 4.145923, 13.441897], [3.968512, 9.100869, 12.711982], [5.550805, 6.95183, 12.055969], [3.966626, 4.84338, 11.342468], [5.551955, 2.723658, 10.603787], [3.967555, 7.668861, 9.946995], [5.551026, 5.549139, 9.208314], [3.966405, 3.440689, 8.494813], [5.552912, 1.29165, 7.8388], [3.973647, 6.246596, 7.108885], [5.547982, 4.171093, 6.288494], [3.964583, 2.008603, 5.788713], [0.828115, 3.588903, 15.539296], [7.112867, 8.171619, 16.817255], [8.68548, 5.810677, 17.122332], [7.074423, 3.701571, 18.064305], [8.678686, 8.6205, 18.886133], [7.094946, 6.487982, 19.422564], [8.673111, 4.38627, 20.125752], [7.088711, 6.006249, 0.42503], [8.679346, 3.904537, 1.128218], [7.094286, 1.772019, 1.664649], [8.658823, 6.690948, 2.486477], [7.10108, 4.581842, 3.42845], [8.697267, 2.2209, 3.733527], [5.581315, 6.803617, 5.011486], [8.717783, 8.383916, 14.762069], [7.132382, 6.221426, 14.262288], [8.726847, 4.145923, 13.441897], [7.137312, 9.100869, 12.711982], [8.719605, 6.95183, 12.055969], [7.135426, 4.84338, 11.342468], [8.720755, 2.723658, 10.603787], [7.136355, 7.668861, 9.946995], [8.719826, 5.549139, 9.208314], [7.135205, 3.440689, 8.494813], [8.721712, 1.29165, 7.8388], [7.142447, 6.246596, 7.108885], [8.716782, 4.171093, 6.288494], [7.133383, 2.008603, 5.788713]]}}, {"cell": "Σ5(210) tilt boundary with one Mg", "site": "in place of one W, 0.2 Å from site 10, with like sites only 2.83 Å apart, 14 neighbours at 2.75–3.37 Å and the next at 4.29", "energy_from_the_grain_eV": -0.927, "k_mesh": [4, 5, 2], "energy_eV": -864877.1106854688, "stress_GPa": [[3.3359, -0.0194, -0.222], [-0.0194, 4.3179, 0.5442], [-0.222, 0.5442, -0.945]], "total_site_moment_bohr_magnetons": 0.0, "start_made_by": "relaxation in the learned potential PET-OMat", "start_angstrom": {"symbols": ["W", "W", "W", "W", "W", "Mg", "W", "W", "W", "W", "W", "W", "W", "W", "W", "W", "W", "W", "W", "W", "W", "W", "W", "W", "W", "W", "W", "W", "W", "W", "W", "W", "W", "W", "W", "W", "W", "W", "W", "W", "W", "W", "W", "W", "W", "W", "W", "W", "W", "W", "W", "W", "W", "W", "W", "W", "W", "W", "W", "W", "W", "W", "W", "W", "W", "W", "W", "W", "W", "W", "W", "W", "W", "W", "W", "W", "W", "W", "W", "W", "W", "W", "W", "W"], "cell": [[9.5064, 0.0, 0.0], [0.0, 7.085652, 0.0], [0.0, 3.306638, 20.520443]], "positions": [[4.007442, 3.561141, 15.572535], [0.780647, 8.104384, 16.84081], [2.388842, 5.638269, 16.518049], [0.760333, 3.620382, 18.141991], [2.363401, 8.595699, 18.907021], [0.771851, 6.364272, 19.211718], [2.370482, 4.320947, 20.172261], [0.768207, 5.942964, 0.459603], [2.357506, 3.877516, 1.149915], [0.770218, 1.759796, 1.661635], [2.351589, 6.667021, 2.517682], [0.774392, 4.567143, 3.465285], [2.364592, 2.210074, 3.751293], [8.744486, 6.812898, 5.033871], [2.374539, 8.433471, 14.786629], [0.791351, 6.284673, 14.225055], [2.385615, 4.202534, 13.489155], [0.794126, 9.15587, 12.73416], [2.379363, 7.009166, 12.058726], [0.792556, 4.890529, 11.369845], [2.377592, 2.774259, 10.625582], [0.793465, 7.718081, 9.958952], [2.376434, 5.589568, 9.22878], [0.79217, 3.480813, 8.512259], [2.378415, 1.329335, 7.85768], [0.797148, 6.281178, 7.135878], [2.375968, 4.19831, 6.300905], [0.792004, 2.035517, 5.809164], [7.122528, 3.561141, 15.572535], [3.924639, 8.080902, 16.851433], [5.527592, 5.75593, 17.21173], [3.922009, 3.657769, 18.112014], [5.523418, 8.581569, 18.898246], [3.927195, 6.451282, 19.464645], [5.521407, 4.347961, 20.154446], [3.940987, 5.97374, 0.443692], [5.525051, 3.87033, 1.15359], [3.940293, 1.741745, 1.692131], [5.513533, 6.667047, 2.503791], [3.944416, 4.566809, 3.453507], [5.533847, 2.214947, 3.754624], [2.385484, 6.812898, 5.033871], [5.545204, 8.415165, 14.79792], [3.96535, 6.275378, 14.247471], [5.550348, 4.19628, 13.465082], [3.964006, 9.149786, 12.73087], [5.54537, 7.005907, 12.057944], [3.959172, 4.888921, 11.361446], [5.546665, 2.773111, 10.623667], [3.96316, 7.7159, 9.958613], [5.545756, 5.587947, 9.226521], [3.960642, 3.479806, 8.511201], [5.547326, 1.328575, 7.857253], [3.96556, 6.280562, 7.129513], [5.544551, 4.199515, 6.301021], [3.959251, 2.032657, 5.80954], [0.811785, 3.555186, 15.579742], [7.143055, 8.080902, 16.851433], [8.666342, 5.638269, 16.518049], [7.105057, 3.657769, 18.112014], [8.683435, 8.595699, 18.907021], [7.122907, 6.451282, 19.464645], [8.672332, 4.320947, 20.172261], [7.101827, 5.97374, 0.443692], [8.692596, 3.877516, 1.149915], [7.106543, 1.741745, 1.692131], [8.675477, 6.667021, 2.517682], [7.110768, 4.566809, 3.453507], [8.703103, 2.210074, 3.751293], [5.564985, 6.815562, 5.030312], [8.715869, 8.433471, 14.786629], [7.123752, 6.275378, 14.247471], [8.715081, 4.202534, 13.489155], [7.130647, 9.149786, 12.73087], [8.711377, 7.009166, 12.058726], [7.13234, 4.888921, 11.361446], [8.715738, 2.774259, 10.625582], [7.130171, 7.7159, 9.958613], [8.715078, 5.589568, 9.22878], [7.130098, 3.479806, 8.511201], [8.716237, 1.329335, 7.85768], [7.135136, 6.280562, 7.129513], [8.713135, 4.19831, 6.300905], [7.131157, 2.032657, 5.80954]]}, "relaxed_by_dft_angstrom": {"symbols": ["W", "W", "W", "W", "W", "Mg", "W", "W", "W", "W", "W", "W", "W", "W", "W", "W", "W", "W", "W", "W", "W", "W", "W", "W", "W", "W", "W", "W", "W", "W", "W", "W", "W", "W", "W", "W", "W", "W", "W", "W", "W", "W", "W", "W", "W", "W", "W", "W", "W", "W", "W", "W", "W", "W", "W", "W", "W", "W", "W", "W", "W", "W", "W", "W", "W", "W", "W", "W", "W", "W", "W", "W", "W", "W", "W", "W", "W", "W", "W", "W", "W", "W", "W", "W"], "cell": [[9.5064, 0.0, 0.0], [0.0, 7.085652, 0.0], [0.0, 3.306638, 20.520443]], "positions": [[3.976573, 3.554305, 15.554926], [0.777687, 8.039698, 16.867971], [2.405349, 5.621806, 16.436373], [0.758047, 3.595164, 18.143035], [2.355972, 8.593081, 18.901418], [0.76563, 6.353486, 19.249032], [2.36631, 4.307374, 20.165282], [0.75788, 5.932413, 0.460883], [2.344277, 3.867451, 1.152199], [0.76085, 1.754473, 1.649383], [2.330817, 6.654562, 2.526606], [0.76942, 4.556708, 3.462727], [2.358239, 2.200323, 3.756059], [8.788668, 6.810594, 5.033519], [2.372024, 8.474923, 14.794872], [0.791547, 6.319129, 14.234329], [2.376796, 4.212842, 13.466353], [0.794886, 9.157219, 12.73333], [2.382996, 7.020417, 12.063076], [0.796949, 4.904758, 11.362829], [2.382106, 2.782327, 10.624525], [0.798701, 7.726786, 9.959188], [2.383822, 5.599253, 9.225403], [0.798834, 3.491567, 8.51384], [2.386355, 1.338746, 7.861765], [0.809463, 6.2894, 7.141657], [2.382121, 4.202965, 6.301817], [0.799273, 2.046686, 5.813424], [7.132952, 3.55323, 15.552], [3.932776, 8.074035, 16.877806], [5.526776, 5.736197, 17.226705], [3.940771, 3.640983, 18.115161], [5.518623, 8.568245, 18.911952], [3.924642, 6.429334, 19.462121], [5.513589, 4.341268, 20.160269], [3.929845, 5.956571, 0.45465], [5.515151, 3.856002, 1.16407], [3.929955, 1.723751, 1.698797], [5.490188, 6.652184, 2.507257], [3.935696, 4.546635, 3.456371], [5.530584, 2.208509, 3.75722], [2.39221, 6.812436, 5.037113], [5.544771, 8.453559, 14.812506], [3.961329, 6.317439, 14.250926], [5.548726, 4.220285, 13.477021], [3.963341, 9.156321, 12.732497], [5.548766, 7.016469, 12.068461], [3.965762, 4.902788, 11.361131], [5.550604, 2.784448, 10.628851], [3.969331, 7.724411, 9.958606], [5.551092, 5.597865, 9.220251], [3.968912, 3.48951, 8.508285], [5.555395, 1.3383, 7.857441], [3.979266, 6.288812, 7.126551], [5.550871, 4.206043, 6.300383], [3.965142, 2.040941, 5.808967], [0.800422, 3.53953, 15.557356], [7.13027, 8.064629, 16.87833], [8.667834, 5.619697, 16.438261], [7.080057, 3.63644, 18.114487], [8.682116, 8.591872, 18.901543], [7.11194, 6.42602, 19.460269], [8.660887, 4.306041, 20.164358], [7.09225, 5.954726, 0.455556], [8.684687, 3.866273, 1.151039], [7.097403, 1.72341, 1.698604], [8.648858, 6.651648, 2.525892], [7.107397, 4.5473, 3.45896], [8.706767, 2.199377, 3.754629], [5.596139, 6.825471, 5.024162], [8.717447, 8.474763, 14.795815], [7.129587, 6.316301, 14.251177], [8.719907, 4.212899, 13.465707], [7.13326, 9.155686, 12.731667], [8.714918, 7.020567, 12.062649], [7.134112, 4.90286, 11.361375], [8.719304, 2.7825, 10.624077], [7.134435, 7.724365, 9.958307], [8.718915, 5.599455, 9.224678], [7.1348, 3.489867, 8.508433], [8.724367, 1.339047, 7.861303], [7.147243, 6.289186, 7.127522], [8.720708, 4.203678, 6.300848], [7.140834, 2.04293, 5.80837]]}}, {"cell": "Σ5(210) tilt boundary with one Mg", "site": "in place of one W, 0.2 Å from site 7, 14 neighbours at 2.78–3.39 Å and the next at 4.11", "energy_from_the_grain_eV": -0.848, "k_mesh": [4, 5, 2], "energy_eV": -864877.0335280438, "stress_GPa": [[3.601, -0.1356, 0.1038], [-0.1356, 4.6395, 0.2399], [0.1038, 0.2399, -0.7637]], "total_site_moment_bohr_magnetons": 0.0, "start_made_by": "relaxation in the learned potential PET-OMat", "start_angstrom": {"symbols": ["W", "W", "W", "W", "W", "W", "W", "W", "W", "W", "W", "W", "W", "W", "W", "W", "W", "W", "W", "W", "W", "W", "W", "W", "W", "W", "Mg", "W", "W", "W", "W", "W", "W", "W", "W", "W", "W", "W", "W", "W", "W", "W", "W", "W", "W", "W", "W", "W", "W", "W", "W", "W", "W", "W", "W", "W", "W", "W", "W", "W", "W", "W", "W", "W", "W", "W", "W", "W", "W", "W", "W", "W", "W", "W", "W", "W", "W", "W", "W", "W", "W", "W", "W", "W"], "cell": [[9.5064, 0.0, 0.0], [0.0, 7.085652, 0.0], [0.0, 3.306638, 20.520443]], "positions": [[4.010716, 3.58937, 15.547858], [0.777284, 8.18869, 16.823133], [2.34653, 5.828762, 17.126575], [0.730581, 3.726372, 18.069578], [2.339527, 8.64718, 18.887405], [0.753676, 6.513316, 19.428696], [2.332471, 4.413724, 20.132672], [0.748487, 6.039209, 0.42456], [2.339603, 3.932964, 1.117058], [0.757332, 1.80366, 1.676097], [2.316808, 6.723678, 2.485183], [0.750574, 4.650977, 3.376722], [2.360919, 2.266652, 3.753983], [8.756836, 6.780807, 5.025579], [2.385474, 8.371723, 14.765598], [0.79956, 6.210556, 14.27647], [2.39669, 4.131032, 13.453263], [0.806693, 9.083505, 12.718584], [2.387149, 6.928295, 12.060619], [0.802932, 4.82176, 11.356194], [2.388497, 2.700512, 10.618427], [0.803081, 7.6417, 9.961693], [2.387451, 5.517379, 9.205086], [0.79324, 3.408056, 8.510123], [2.388629, 1.280838, 7.850913], [0.800942, 6.222452, 7.123089], [2.381915, 4.188102, 6.080146], [0.7811, 1.94404, 5.794749], [7.178858, 3.591357, 15.550086], [3.945783, 8.188515, 16.823104], [5.515564, 5.829587, 17.126048], [3.900994, 3.726341, 18.068974], [5.508406, 8.645922, 18.890373], [3.924403, 6.513293, 19.42844], [5.502075, 4.416301, 20.135167], [3.916571, 6.039498, 0.423402], [5.508471, 3.935449, 1.135463], [3.920455, 1.80416, 1.675782], [5.489386, 6.733115, 2.484975], [3.942624, 4.653717, 3.37373], [5.516614, 2.262912, 3.751483], [2.416602, 6.854759, 5.043837], [5.554762, 8.373722, 14.76791], [3.969505, 6.210763, 14.276352], [5.565924, 4.128216, 13.449938], [3.973079, 9.083407, 12.71855], [5.556278, 6.931442, 12.069661], [3.97205, 4.821579, 11.355844], [5.555623, 2.697194, 10.611785], [3.973484, 7.641657, 9.961637], [5.555912, 5.523159, 9.22721], [3.980068, 3.407346, 8.50999], [5.559868, 1.248448, 7.848715], [3.987412, 6.222124, 7.121285], [5.54042, 4.122917, 6.345041], [3.983599, 1.943839, 5.795675], [0.840001, 3.589446, 15.548202], [7.114796, 8.189988, 16.823761], [8.684127, 5.829504, 17.126551], [7.069217, 3.72546, 18.071011], [8.677212, 8.646091, 18.890478], [7.092511, 6.512999, 19.428878], [8.669396, 4.415763, 20.135782], [7.086127, 6.036241, 0.426588], [8.677289, 3.935138, 1.135632], [7.092049, 1.806337, 1.679785], [8.649465, 6.731732, 2.488198], [7.099373, 4.615653, 3.428499], [8.708979, 2.26112, 3.751175], [5.58931, 6.78302, 5.022394], [8.722739, 8.373764, 14.768102], [7.13773, 6.209306, 14.277245], [8.733819, 4.128106, 13.449881], [7.142847, 9.080704, 12.721247], [8.724487, 6.931337, 12.069671], [7.14064, 4.820165, 11.350174], [8.728094, 2.697137, 10.611632], [7.141345, 7.640308, 9.954199], [8.724721, 5.523031, 9.227742], [7.139749, 3.410556, 8.508069], [8.724218, 1.248248, 7.848268], [7.146913, 6.208301, 7.114046], [8.732654, 4.123122, 6.345023], [7.136208, 1.972848, 5.791973]]}, "relaxed_by_dft_angstrom": {"symbols": ["W", "W", "W", "W", "W", "W", "W", "W", "W", "W", "W", "W", "W", "W", "W", "W", "W", "W", "W", "W", "W", "W", "W", "W", "W", "W", "Mg", "W", "W", "W", "W", "W", "W", "W", "W", "W", "W", "W", "W", "W", "W", "W", "W", "W", "W", "W", "W", "W", "W", "W", "W", "W", "W", "W", "W", "W", "W", "W", "W", "W", "W", "W", "W", "W", "W", "W", "W", "W", "W", "W", "W", "W", "W", "W", "W", "W", "W", "W", "W", "W", "W", "W", "W", "W"], "cell": [[9.5064, 0.0, 0.0], [0.0, 7.085652, 0.0], [0.0, 3.306638, 20.520443]], "positions": [[4.182891, 3.598319, 15.576376], [0.736319, 8.174785, 16.820395], [2.278559, 5.855438, 17.121355], [0.560224, 3.732128, 18.072677], [2.23048, 8.665526, 18.876013], [0.646663, 6.524952, 19.433352], [2.207723, 4.431577, 20.129687], [0.625346, 6.048675, 0.427237], [2.235251, 3.945742, 1.109266], [0.654998, 1.808249, 1.67881], [2.161722, 6.744507, 2.486316], [0.668876, 4.63251, 3.371647], [2.34042, 2.336201, 3.76185], [8.906709, 6.7213, 5.015937], [2.431735, 8.374128, 14.762193], [0.845653, 6.19448, 14.281524], [2.485926, 4.122116, 13.449114], [0.877438, 9.078419, 12.720589], [2.45187, 6.92306, 12.062667], [0.868454, 4.815496, 11.359106], [2.457427, 2.698279, 10.617312], [0.873295, 7.636437, 9.967504], [2.457029, 5.504255, 9.202577], [0.853751, 3.401486, 8.505405], [2.454034, 1.283233, 7.853702], [0.889562, 6.227853, 7.147394], [2.421524, 4.157676, 6.092825], [0.827999, 1.891646, 5.781147], [7.344697, 3.599684, 15.573585], [3.908996, 8.179409, 16.82042], [5.449745, 5.853037, 17.118227], [3.729099, 3.735829, 18.068086], [5.400369, 8.664234, 18.882783], [3.817757, 6.528034, 19.433646], [5.376129, 4.434578, 20.132756], [3.789141, 6.05575, 0.417171], [5.402261, 3.946672, 1.127119], [3.812786, 1.81167, 1.681776], [5.325449, 6.761863, 2.473298], [3.856667, 4.665632, 3.346104], [5.497462, 2.29298, 3.755104], [2.554854, 6.85454, 5.050192], [5.601192, 8.374963, 14.762204], [4.013123, 6.19413, 14.282461], [5.654756, 4.117157, 13.445312], [4.042477, 9.076801, 12.719284], [5.620186, 6.924298, 12.07236], [4.035734, 4.81613, 11.356633], [5.625847, 2.691109, 10.614213], [4.040871, 7.635062, 9.963072], [5.62468, 5.514371, 9.227422], [4.05185, 3.401013, 8.505322], [5.630384, 1.243703, 7.849377], [4.0637, 6.217786, 7.12813], [5.592278, 4.123642, 6.328216], [4.026376, 1.898716, 5.790155], [1.015095, 3.594518, 15.57849], [7.077583, 8.182584, 16.819702], [8.615201, 5.848623, 17.124078], [6.897422, 3.733738, 18.068486], [8.5681, 8.662683, 18.883393], [6.986853, 6.526351, 19.433118], [8.545076, 4.430613, 20.134759], [6.960948, 6.04839, 0.427525], [8.570757, 3.942833, 1.127862], [6.987234, 1.816369, 1.684469], [8.481385, 6.74493, 2.498686], [7.021044, 4.616373, 3.423193], [8.682904, 2.264788, 3.75299], [5.769707, 6.746733, 4.995435], [8.76764, 8.378439, 14.76409], [7.182301, 6.196968, 14.276298], [8.823565, 4.120034, 13.447192], [7.213818, 9.076706, 12.721761], [8.78906, 6.925114, 12.074162], [7.205767, 4.816045, 11.355431], [8.796083, 2.691757, 10.615393], [7.210592, 7.631811, 9.958717], [8.787234, 5.515216, 9.230882], [7.204904, 3.402852, 8.511136], [8.791845, 1.245922, 7.849152], [7.228698, 6.195462, 7.122827], [8.782278, 4.118998, 6.331591], [7.181669, 1.935362, 5.795495]]}}, {"cell": "Σ5(210) tilt boundary with one Mg", "site": "in place of one W, 0.0 Å from site 4, 12 neighbours at 2.63–3.26 Å and the next at 4.00", "energy_from_the_grain_eV": -0.781, "k_mesh": [4, 5, 2], "energy_eV": -864876.9531420375, "stress_GPa": [[3.2855, -0.0315, -0.2741], [-0.0315, 4.4016, 0.5987], [-0.2741, 0.5987, -1.5539]], "total_site_moment_bohr_magnetons": 0.0, "start_made_by": "relaxation in the learned potential PET-OMat", "start_angstrom": {"symbols": ["W", "W", "W", "Mg", "W", "W", "W", "W", "W", "W", "W", "W", "W", "W", "W", "W", "W", "W", "W", "W", "W", "W", "W", "W", "W", "W", "W", "W", "W", "W", "W", "W", "W", "W", "W", "W", "W", "W", "W", "W", "W", "W", "W", "W", "W", "W", "W", "W", "W", "W", "W", "W", "W", "W", "W", "W", "W", "W", "W", "W", "W", "W", "W", "W", "W", "W", "W", "W", "W", "W", "W", "W", "W", "W", "W", "W", "W", "W", "W", "W", "W", "W", "W", "W"], "cell": [[9.5064, 0.0, 0.0], [0.0, 7.085652, 0.0], [0.0, 3.306638, 20.520443]], "positions": [[3.99164, 3.582161, 15.578795], [0.780647, 7.930269, 16.860148], [2.390497, 5.668323, 16.497648], [0.760333, 3.707835, 18.081172], [2.357012, 8.551122, 18.914227], [0.771851, 6.423433, 19.482852], [2.358931, 4.339886, 20.182372], [0.768207, 5.967704, 0.433891], [2.353866, 3.863133, 1.162124], [0.770218, 1.727916, 1.706149], [2.344662, 6.657069, 2.511815], [0.774392, 4.563249, 3.445052], [2.36547, 2.202289, 3.757933], [8.731111, 6.811208, 5.03052], [2.37064, 8.439762, 14.793139], [0.791351, 6.304265, 14.199547], [2.380981, 4.210888, 13.482926], [0.794126, 9.15849, 12.722529], [2.379354, 7.018455, 12.052987], [0.792556, 4.898143, 11.357101], [2.378249, 2.782245, 10.622767], [0.793465, 7.724245, 9.950735], [2.376825, 5.596203, 9.224005], [0.79217, 3.486442, 8.508395], [2.378524, 1.333293, 7.857148], [0.797148, 6.282989, 7.126272], [2.375981, 4.200968, 6.299869], [0.792004, 2.034641, 5.812985], [7.13833, 3.582161, 15.578795], [3.936582, 8.102602, 16.840709], [5.527592, 5.739996, 17.226105], [3.94221, 3.624974, 18.131801], [5.523418, 8.558143, 18.903118], [3.928369, 6.425513, 19.431285], [5.521407, 4.328909, 20.165831], [3.939044, 5.946439, 0.450859], [5.525051, 3.859663, 1.145771], [3.940056, 1.73275, 1.68947], [5.513533, 6.656644, 2.507499], [3.943962, 4.556546, 3.458508], [5.533847, 2.209218, 3.761293], [2.398859, 6.811208, 5.03052], [5.545204, 8.436496, 14.79213], [3.964367, 6.28994, 14.240512], [5.550348, 4.210061, 13.465179], [3.960712, 9.161949, 12.730237], [5.54537, 7.018942, 12.054176], [3.962259, 4.898846, 11.355241], [5.546665, 2.782016, 10.621227], [3.963692, 7.724899, 9.956427], [5.545756, 5.594647, 9.225802], [3.960679, 3.485806, 8.507976], [5.547326, 1.333043, 7.857255], [3.966005, 6.284938, 7.128874], [5.544551, 4.202506, 6.300423], [3.962104, 2.035183, 5.81152], [0.811785, 3.546141, 15.469006], [7.131112, 8.102602, 16.840709], [8.664686, 5.668323, 16.497648], [7.084856, 3.624974, 18.131801], [8.689824, 8.551122, 18.914227], [7.121732, 6.425513, 19.431285], [8.683883, 4.339886, 20.182372], [7.103769, 5.946439, 0.450859], [8.696235, 3.863133, 1.162124], [7.10678, 1.73275, 1.68947], [8.682404, 6.657069, 2.511815], [7.111222, 4.556546, 3.458508], [8.702223, 2.202289, 3.757933], [5.564985, 6.810618, 5.0296], [8.719768, 8.439762, 14.793139], [7.124735, 6.28994, 14.240512], [8.719715, 4.210888, 13.482926], [7.13394, 9.161949, 12.730237], [8.711385, 7.018455, 12.052987], [7.129252, 4.898846, 11.355241], [8.715081, 2.782245, 10.622767], [7.129638, 7.724899, 9.956427], [8.714686, 5.596203, 9.224005], [7.130061, 3.485806, 8.507976], [8.716128, 1.333293, 7.857148], [7.134691, 6.284938, 7.128874], [8.713121, 4.200968, 6.299869], [7.128303, 2.035183, 5.81152]]}, "relaxed_by_dft_angstrom": {"symbols": ["W", "W", "W", "Mg", "W", "W", "W", "W", "W", "W", "W", "W", "W", "W", "W", "W", "W", "W", "W", "W", "W", "W", "W", "W", "W", "W", "W", "W", "W", "W", "W", "W", "W", "W", "W", "W", "W", "W", "W", "W", "W", "W", "W", "W", "W", "W", "W", "W", "W", "W", "W", "W", "W", "W", "W", "W", "W", "W", "W", "W", "W", "W", "W", "W", "W", "W", "W", "W", "W", "W", "W", "W", "W", "W", "W", "W", "W", "W", "W", "W", "W", "W", "W", "W"], "cell": [[9.5064, 0.0, 0.0], [0.0, 7.085652, 0.0], [0.0, 3.306638, 20.520443]], "positions": [[3.975579, 3.570898, 15.571373], [0.778482, 7.830265, 16.888614], [2.410278, 5.647177, 16.413632], [0.754033, 3.703954, 18.070778], [2.344763, 8.542914, 18.91167], [0.759633, 6.414481, 19.5273], [2.350863, 4.331706, 20.184898], [0.750966, 5.968024, 0.435615], [2.337245, 3.848431, 1.16795], [0.754921, 1.70304, 1.72461], [2.309337, 6.643076, 2.512859], [0.76312, 4.548686, 3.438486], [2.363339, 2.198303, 3.764105], [8.771492, 6.8188, 5.027645], [2.363915, 8.479314, 14.795662], [0.793417, 6.328847, 14.196677], [2.373456, 4.222217, 13.465853], [0.797231, 9.156787, 12.709], [2.384654, 7.02655, 12.055297], [0.799699, 4.911279, 11.347873], [2.386274, 2.791264, 10.619583], [0.801925, 7.731861, 9.94548], [2.386707, 5.606973, 9.218355], [0.80176, 3.496832, 8.506507], [2.389904, 1.344003, 7.85796], [0.816148, 6.292107, 7.125927], [2.386729, 4.209189, 6.298703], [0.802288, 2.046727, 5.816277], [7.145459, 3.571855, 15.565416], [3.932699, 8.096994, 16.859635], [5.522859, 5.731965, 17.227658], [3.951854, 3.603845, 18.141914], [5.513153, 8.549081, 18.91678], [3.920722, 6.412181, 19.438477], [5.507573, 4.319899, 20.174945], [3.921992, 5.933465, 0.460423], [5.509891, 3.851918, 1.154576], [3.924526, 1.717908, 1.699388], [5.477955, 6.643018, 2.520148], [3.932762, 4.537631, 3.468035], [5.529423, 2.209459, 3.769462], [2.43941, 6.815861, 5.028563], [5.545768, 8.469387, 14.799475], [3.961703, 6.325152, 14.244387], [5.550981, 4.229408, 13.465289], [3.96583, 9.166853, 12.73078], [5.551379, 7.028067, 12.058564], [3.973379, 4.912357, 11.354309], [5.553867, 2.791936, 10.624345], [3.972634, 7.733964, 9.956094], [5.554301, 5.603077, 9.220569], [3.971858, 3.497168, 8.503557], [5.559428, 1.343385, 7.859151], [3.98458, 6.29543, 7.13041], [5.553211, 4.21001, 6.29501], [3.973532, 2.042971, 5.811543], [0.803506, 3.513803, 15.445333], [7.125503, 8.087387, 16.860236], [8.661045, 5.655923, 16.42038], [7.054876, 3.598466, 18.135508], [8.68521, 8.538387, 18.909568], [7.107089, 6.40859, 19.436665], [8.66429, 4.330563, 20.180459], [7.087083, 5.932848, 0.45881], [8.681609, 3.847881, 1.167205], [7.091625, 1.716414, 1.698323], [8.649769, 6.643145, 2.512833], [7.100493, 4.53937, 3.46512], [8.69501, 2.200905, 3.763893], [5.609884, 6.819851, 5.030687], [8.729571, 8.48015, 14.80059], [7.132311, 6.325566, 14.244468], [8.72802, 4.222807, 13.465622], [7.135959, 9.165779, 12.730815], [8.718777, 7.027138, 12.055483], [7.132139, 4.91216, 11.355115], [8.721272, 2.791439, 10.619648], [7.137412, 7.733513, 9.956169], [8.722053, 5.607346, 9.218364], [7.138162, 3.497521, 8.504335], [8.728221, 1.344329, 7.85825], [7.154613, 6.295634, 7.130715], [8.720549, 4.21057, 6.300028], [7.138569, 2.046012, 5.812419]]}}], "run_times": ["r²SCAN equation of state in the DFT code (1 atoms): 12 s on 16 vCPUs (Intel Xeon).", "vibrations with the learned potential PET-OMat (128 atoms): 84 s on 16 vCPUs (AMD EPYC).", "search for sites, and vibrations, with the learned potential PET-OMat, 4 runs (84 to 128 atoms): 112 to 222 s each on 16 vCPUs (AMD EPYC, Intel Xeon).", "r²SCAN relaxation, 10 runs (84 to 128 atoms): 60 to 1,286 s each on 16 vCPUs (AMD EPYC, Intel Xeon).", "search for the boundary's structure with the learned potential PET-OMat, 3 runs (84 to 108 atoms): 39 to 58 s each on 16 vCPUs (AMD EPYC, Intel Xeon).", "r²SCAN relaxation, 4 runs (96 atoms): 114 to 497 s each on 60 vCPUs (AMD EPYC)."]}